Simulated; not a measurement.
{"series": "Added H atoms in amorphous Ga–Zn oxides", "what_changes": "Zn's share of the cations, and the rate of cooling where the members' names differ in it", "about": "These values are gathered from the members' own records, and the series may have further members that aren't given here. A pair of members is compared in the methods that have both. The methods disagree on it if two put it in opposite orders, each by more than any stated margin, and it's otherwise too close to tell if one is within that margin. Signs are counted likewise. A percentage is null where the mean size is within the margin. Agreement between methods doesn't show that they're right.", "quantities": [{"quantity": "the share of sites that aren't at charge +1 with the Fermi level at the conduction edge, before any hop, in %", "methods_and_checks": ["Plane-wave PAW DFT, in periodic amorphous cells of about 72 metal atoms that a learned potential quenched and r²SCAN relaxed. r²SCAN found the structures, and the hybrids are single points there. DD-PBE0 has 1/ε∞ of exact exchange, and HISS is a double range-separated hybrid. \"HSE06, relaxed\" is no single point, but has each structure converged again in HSE06. At each charge DFT relaxed starting structures about the site, and for a full shell that stayed there a learned potential proposed more. The lowest form at the site was taken, which needn't be the lowest in the cell. Where hops were searched, it then settled, step by step, into any lower minimum that it reaches with its electrons kept, either over less than 0.2 eV or, if that minimum is no hop away, by a way no higher than its lowest hop. Values are for the settled form unless they say otherwise. H was searched throughout one sphere, of radius 3.5 Å about an O, so its forms lie at different places. At +1 it's a hydroxyl. At −1 it was searched as H⁻ on metal, and separately as a hydroxyl beside two electrons that metals trap within 4.2 Å of the H, and a level takes the lower of those in each method unless it says otherwise. That second search mostly began by drawing two metals together as the O between them made way. It had no learned potential, hops or settling, so how fast its form arises is unknown, and charge 0 wasn't started from it. A formation energy has the Fermi level at the conduction edge, counts O from ½O₂ and H from ½H₂ at rest, and has Kumagai and Oba's correction for a charge's images. A level (q/q′) is the Fermi level at which those charges tie. Levels are counted from the same method's conduction edge in the perfect cell, with its atoms at rest, so a negative one is in the gap and a positive one in the band. A site that traps nothing in r²SCAN counts as a donor in the hybrids too, in which no search was made. From each method's conduction edge, 29 levels lay on average 0.57 eV higher in r²SCAN than in the RPA with G₀W₀'s edge, and 0.40 higher in HSE06 (19 and 14% of G₀W₀'s gap). DD-PBE0's and HISS's differed from the RPA's by 2 and 5% of it (root mean squares), though their gaps are 17% wider. In a larger sample r²SCAN's offset from the RPA was about 60% greater in Ga₂O₃ than in In-rich films, and HSE06's 35% (from seven and eight levels), so both probably understate a fall in levels with Ga. Shallow forms may ionise in a larger cell, and are commonest in films with little Ga. We found no measured thermodynamic level or formation energy of this defect in an amorphous film, so those and their trends with composition are unchecked. r²SCAN and HSE06 make H a shallow donor in crystalline ZnO, In₂O₃ and β-Ga₂O₃, as H or muonium is observed to be, while DD-PBE0 and HISS put its (+1/−1) level 0.3 eV under β-Ga₂O₃'s conduction edge. In dense amorphous InGaZnO₄ each method makes the lowest H⁺ stabler than the lowest H⁻ up to the conduction edge, in all eight cells, and in HSE06 no neutral atom was stable at any of 58 sites, as measured carriers and muons imply. A hydroxyl beside two trapped electrons, which was searched after that check, is stabler than the cell's lowest H⁺ at the edge in one of them in DD-PBE0 and HISS, and in none in r²SCAN or HSE06. With no bar set, H⁻'s filled level there (at the 50 or so sites where it stood out from the valence band) was on average 27% shallower in HSE06 than a measured state that grows with H but may be OH's, and 3 to 6% deeper in HISS and DD-PBE0. Five of hydrogen's harmonic wavenumbers in crystalline ZnO and In₂O₃ were 5.3% from measured ones in r²SCAN (root mean square, with the stretches' anharmonicity taken out), which just misses our bar of 5%. HSE06's gap of amorphous InGaZnO₄ is 21% under measured ones, and DD-PBE0's and HISS's are 8 to 9% over."], "members": [{"member": "In:Ga:Zn = 0:1:0, cooled at 10 K/ps", "note": "Of 32 sites.", "r²SCAN": 6.0, "HSE06": 38.0, "DD-PBE0": 100.0, "HISS": 100.0}, {"member": "In:Ga:Zn = 0:5:1, cooled at 10 K/ps", "note": "Of 32 sites.", "r²SCAN": 0.0, "HSE06": 9.0, "DD-PBE0": 100.0, "HISS": 78.0}, {"member": "In:Ga:Zn = 0:2:1, cooled at 10 K/ps", "note": "Of 32 sites.", "r²SCAN": 0.0, "HSE06": 22.0, "DD-PBE0": 97.0, "HISS": 88.0}, {"member": "In:Ga:Zn = 0:1:1, cooled at 10 K/ps", "note": "Of 32 sites.", "r²SCAN": 0.0, "HSE06": 3.0, "DD-PBE0": 94.0, "HISS": 75.0}, {"member": "In:Ga:Zn = 0:1:2, cooled at 30 K/ps", "note": "Of 28 sites.", "r²SCAN": 0.0, "HSE06": 0.0, "DD-PBE0": 82.0, "HISS": 36.0}, {"member": "In:Ga:Zn = 0:1:5, cooled at 30 K/ps", "note": "Of 28 sites.", "r²SCAN": 0.0, "HSE06": 0.0, "DD-PBE0": 50.0, "HISS": 14.0}], "agreement": {"margin": 13.0, "all methods": {"on_each_member's_sign": {"agree": 0, "disagree": 0, "too_close_to_tell": 6}, "on_each_pair's_order": {"agree": 0, "disagree": 0, "too_close_to_tell": 15}}, "HSE06 against r²SCAN": {"on_each_member's_sign": {"agree": 0, "disagree": 0, "too_close_to_tell": 6}, "on_each_pair's_order": {"agree": 0, "disagree": 0, "too_close_to_tell": 15}, "mean_difference": 11.0, "mean_absolute_difference_as_percent_of_the_mean_size": null, "mean_absolute_difference_in_changes_between_members_as_percent_of_their_mean_size": null}, "DD-PBE0 against r²SCAN": {"on_each_member's_sign": {"agree": 0, "disagree": 0, "too_close_to_tell": 6}, "on_each_pair's_order": {"agree": 0, "disagree": 0, "too_close_to_tell": 15}, "mean_difference": 86.2, "mean_absolute_difference_as_percent_of_the_mean_size": null, "mean_absolute_difference_in_changes_between_members_as_percent_of_their_mean_size": null}, "HISS against r²SCAN": {"on_each_member's_sign": {"agree": 0, "disagree": 0, "too_close_to_tell": 6}, "on_each_pair's_order": {"agree": 0, "disagree": 0, "too_close_to_tell": 15}, "mean_difference": 64.2, "mean_absolute_difference_as_percent_of_the_mean_size": null, "mean_absolute_difference_in_changes_between_members_as_percent_of_their_mean_size": null}}}, {"quantity": "the mean over sites of the level (+1/−1) from the conduction edge, in eV", "methods_and_checks": ["Plane-wave PAW DFT, in periodic amorphous cells of about 72 metal atoms that a learned potential quenched and r²SCAN relaxed. r²SCAN found the structures, and the hybrids are single points there. DD-PBE0 has 1/ε∞ of exact exchange, and HISS is a double range-separated hybrid. \"HSE06, relaxed\" is no single point, but has each structure converged again in HSE06. At each charge DFT relaxed starting structures about the site, and for a full shell that stayed there a learned potential proposed more. The lowest form at the site was taken, which needn't be the lowest in the cell. Where hops were searched, it then settled, step by step, into any lower minimum that it reaches with its electrons kept, either over less than 0.2 eV or, if that minimum is no hop away, by a way no higher than its lowest hop. Values are for the settled form unless they say otherwise. H was searched throughout one sphere, of radius 3.5 Å about an O, so its forms lie at different places. At +1 it's a hydroxyl. At −1 it was searched as H⁻ on metal, and separately as a hydroxyl beside two electrons that metals trap within 4.2 Å of the H, and a level takes the lower of those in each method unless it says otherwise. That second search mostly began by drawing two metals together as the O between them made way. It had no learned potential, hops or settling, so how fast its form arises is unknown, and charge 0 wasn't started from it. A formation energy has the Fermi level at the conduction edge, counts O from ½O₂ and H from ½H₂ at rest, and has Kumagai and Oba's correction for a charge's images. A level (q/q′) is the Fermi level at which those charges tie. Levels are counted from the same method's conduction edge in the perfect cell, with its atoms at rest, so a negative one is in the gap and a positive one in the band. A site that has no such form, as one that traps nothing, has no value. Two sites of a cell that give the same values, as where they lead to one form, count once. The methods share their sites, so they can agree on a difference that is only the sites' scatter, and the margin is only about one standard error of a difference. From each method's conduction edge, 29 levels lay on average 0.57 eV higher in r²SCAN than in the RPA with G₀W₀'s edge, and 0.40 higher in HSE06 (19 and 14% of G₀W₀'s gap). DD-PBE0's and HISS's differed from the RPA's by 2 and 5% of it (root mean squares), though their gaps are 17% wider. In a larger sample r²SCAN's offset from the RPA was about 60% greater in Ga₂O₃ than in In-rich films, and HSE06's 35% (from seven and eight levels), so both probably understate a fall in levels with Ga. Shallow forms may ionise in a larger cell, and are commonest in films with little Ga. We found no measured thermodynamic level or formation energy of this defect in an amorphous film, so those and their trends with composition are unchecked. r²SCAN and HSE06 make H a shallow donor in crystalline ZnO, In₂O₃ and β-Ga₂O₃, as H or muonium is observed to be, while DD-PBE0 and HISS put its (+1/−1) level 0.3 eV under β-Ga₂O₃'s conduction edge. In dense amorphous InGaZnO₄ each method makes the lowest H⁺ stabler than the lowest H⁻ up to the conduction edge, in all eight cells, and in HSE06 no neutral atom was stable at any of 58 sites, as measured carriers and muons imply. A hydroxyl beside two trapped electrons, which was searched after that check, is stabler than the cell's lowest H⁺ at the edge in one of them in DD-PBE0 and HISS, and in none in r²SCAN or HSE06. With no bar set, H⁻'s filled level there (at the 50 or so sites where it stood out from the valence band) was on average 27% shallower in HSE06 than a measured state that grows with H but may be OH's, and 3 to 6% deeper in HISS and DD-PBE0. Five of hydrogen's harmonic wavenumbers in crystalline ZnO and In₂O₃ were 5.3% from measured ones in r²SCAN (root mean square, with the stretches' anharmonicity taken out), which just misses our bar of 5%. HSE06's gap of amorphous InGaZnO₄ is 21% under measured ones, and DD-PBE0's and HISS's are 8 to 9% over."], "members": [{"member": "In:Ga:Zn = 0:1:0, cooled at 10 K/ps", "note": "Over 30 of 32 sites, with a standard error of about 0.03.", "r²SCAN": 0.27, "HSE06": 0.04, "DD-PBE0": -0.48, "HISS": -0.33, "HSE06, relaxed": 0.01}, {"member": "In:Ga:Zn = 0:5:1, cooled at 10 K/ps", "note": "Over 32 of 32 sites, with a standard error of about 0.03. At 1 of those 32 sites it rests on a form that is shallow in r²SCAN, with a filled level over the conduction edge or within 0.3 eV of it, and half or more of such forms ionised in a larger cell.", "r²SCAN": 0.43, "HSE06": 0.2, "DD-PBE0": -0.32, "HISS": -0.14, "HSE06, relaxed": 0.18}, {"member": "In:Ga:Zn = 0:2:1, cooled at 10 K/ps", "note": "Over 31 of 32 sites, with a standard error of about 0.03.", "r²SCAN": 0.39, "HSE06": 0.15, "DD-PBE0": -0.37, "HISS": -0.15, "HSE06, relaxed": 0.13}, {"member": "In:Ga:Zn = 0:1:1, cooled at 10 K/ps", "note": "Over 31 of 32 sites, with a standard error of about 0.03. At 1 of those 31 sites it rests on a form that is shallow in r²SCAN, with a filled level over the conduction edge or within 0.3 eV of it, and half or more of such forms ionised in a larger cell.", "r²SCAN": 0.45, "HSE06": 0.22, "DD-PBE0": -0.29, "HISS": -0.11, "HSE06, relaxed": 0.2}, {"member": "In:Ga:Zn = 0:1:2, cooled at 30 K/ps", "note": "Over 27 of 28 sites, with a standard error of about 0.03. At 4 of those 27 sites it rests on a form that is shallow in r²SCAN, with a filled level over the conduction edge or within 0.3 eV of it, and half or more of such forms ionised in a larger cell.", "r²SCAN": 0.55, "HSE06": 0.33, "DD-PBE0": -0.15, "HISS": 0.03, "HSE06, relaxed": 0.31}, {"member": "In:Ga:Zn = 0:1:5, cooled at 30 K/ps", "note": "Over 28 of 28 sites, with a standard error of about 0.04. At 4 of those 28 sites it rests on a form that is shallow in r²SCAN, with a filled level over the conduction edge or within 0.3 eV of it, and half or more of such forms ionised in a larger cell.", "r²SCAN": 0.67, "HSE06": 0.44, "DD-PBE0": 0.01, "HISS": 0.14, "HSE06, relaxed": 0.43}], "agreement": {"margin": 0.05, "all methods": {"on_each_member's_sign": {"agree": 0, "disagree": 5, "too_close_to_tell": 1}, "on_each_pair's_order": {"agree": 12, "disagree": 0, "too_close_to_tell": 3}}, "HSE06 against r²SCAN": {"on_each_member's_sign": {"agree": 5, "disagree": 0, "too_close_to_tell": 1}, "on_each_pair's_order": {"agree": 13, "disagree": 0, "too_close_to_tell": 2}, "mean_difference": -0.23, "mean_absolute_difference_as_percent_of_the_mean_size": 50.0, "mean_absolute_difference_in_changes_between_members_as_percent_of_their_mean_size": 4.0}, "DD-PBE0 against r²SCAN": {"on_each_member's_sign": {"agree": 0, "disagree": 5, "too_close_to_tell": 1}, "on_each_pair's_order": {"agree": 13, "disagree": 0, "too_close_to_tell": 2}, "mean_difference": -0.727, "mean_absolute_difference_as_percent_of_the_mean_size": 158.0, "mean_absolute_difference_in_changes_between_members_as_percent_of_their_mean_size": 26.4}, "HISS against r²SCAN": {"on_each_member's_sign": {"agree": 1, "disagree": 4, "too_close_to_tell": 1}, "on_each_pair's_order": {"agree": 12, "disagree": 0, "too_close_to_tell": 3}, "mean_difference": -0.553, "mean_absolute_difference_as_percent_of_the_mean_size": 120.3, "mean_absolute_difference_in_changes_between_members_as_percent_of_their_mean_size": 21.6}, "HSE06, relaxed against r²SCAN": {"on_each_member's_sign": {"agree": 5, "disagree": 0, "too_close_to_tell": 1}, "on_each_pair's_order": {"agree": 13, "disagree": 0, "too_close_to_tell": 2}, "mean_difference": -0.25, "mean_absolute_difference_as_percent_of_the_mean_size": 54.3, "mean_absolute_difference_in_changes_between_members_as_percent_of_their_mean_size": 6.4}}}, {"quantity": "the mean over sites of the level (+1/−1) from the conduction edge once each charge has made the most downhill of its lowest few hops, if any, in eV", "methods_and_checks": ["Plane-wave PAW DFT, in periodic amorphous cells of about 72 metal atoms that a learned potential quenched and r²SCAN relaxed. r²SCAN found the structures, and the hybrids are single points there. DD-PBE0 has 1/ε∞ of exact exchange, and HISS is a double range-separated hybrid. \"HSE06, relaxed\" is no single point, but has each structure converged again in HSE06. At each charge DFT relaxed starting structures about the site, and for a full shell that stayed there a learned potential proposed more. The lowest form at the site was taken, which needn't be the lowest in the cell. Where hops were searched, it then settled, step by step, into any lower minimum that it reaches with its electrons kept, either over less than 0.2 eV or, if that minimum is no hop away, by a way no higher than its lowest hop. Values are for the settled form unless they say otherwise. H was searched throughout one sphere, of radius 3.5 Å about an O, so its forms lie at different places. At +1 it's a hydroxyl. At −1 it was searched as H⁻ on metal, and separately as a hydroxyl beside two electrons that metals trap within 4.2 Å of the H, and a level takes the lower of those in each method unless it says otherwise. That second search mostly began by drawing two metals together as the O between them made way. It had no learned potential, hops or settling, so how fast its form arises is unknown, and charge 0 wasn't started from it. A formation energy has the Fermi level at the conduction edge, counts O from ½O₂ and H from ½H₂ at rest, and has Kumagai and Oba's correction for a charge's images. A level (q/q′) is the Fermi level at which those charges tie. Levels are counted from the same method's conduction edge in the perfect cell, with its atoms at rest, so a negative one is in the gap and a positive one in the band. A site that has no such form, as one that traps nothing, has no value. Two sites of a cell that give the same values, as where they lead to one form, count once. The methods share their sites, so they can agree on a difference that is only the sites' scatter, and the margin is only about one standard error of a difference. From each method's conduction edge, 29 levels lay on average 0.57 eV higher in r²SCAN than in the RPA with G₀W₀'s edge, and 0.40 higher in HSE06 (19 and 14% of G₀W₀'s gap). DD-PBE0's and HISS's differed from the RPA's by 2 and 5% of it (root mean squares), though their gaps are 17% wider. In a larger sample r²SCAN's offset from the RPA was about 60% greater in Ga₂O₃ than in In-rich films, and HSE06's 35% (from seven and eight levels), so both probably understate a fall in levels with Ga. Shallow forms may ionise in a larger cell, and are commonest in films with little Ga. We found no measured thermodynamic level or formation energy of this defect in an amorphous film, so those and their trends with composition are unchecked. r²SCAN and HSE06 make H a shallow donor in crystalline ZnO, In₂O₃ and β-Ga₂O₃, as H or muonium is observed to be, while DD-PBE0 and HISS put its (+1/−1) level 0.3 eV under β-Ga₂O₃'s conduction edge. In dense amorphous InGaZnO₄ each method makes the lowest H⁺ stabler than the lowest H⁻ up to the conduction edge, in all eight cells, and in HSE06 no neutral atom was stable at any of 58 sites, as measured carriers and muons imply. A hydroxyl beside two trapped electrons, which was searched after that check, is stabler than the cell's lowest H⁺ at the edge in one of them in DD-PBE0 and HISS, and in none in r²SCAN or HSE06. With no bar set, H⁻'s filled level there (at the 50 or so sites where it stood out from the valence band) was on average 27% shallower in HSE06 than a measured state that grows with H but may be OH's, and 3 to 6% deeper in HISS and DD-PBE0. Five of hydrogen's harmonic wavenumbers in crystalline ZnO and In₂O₃ were 5.3% from measured ones in r²SCAN (root mean square, with the stretches' anharmonicity taken out), which just misses our bar of 5%. HSE06's gap of amorphous InGaZnO₄ is 21% under measured ones, and DD-PBE0's and HISS's are 8 to 9% over."], "members": [{"member": "In:Ga:Zn = 0:1:0, cooled at 10 K/ps", "note": "Over 30 of 32 sites, with a standard error of about 0.03.", "r²SCAN": 0.27, "HSE06": 0.04, "DD-PBE0": -0.48, "HISS": -0.32, "HSE06, relaxed": 0.01}, {"member": "In:Ga:Zn = 0:5:1, cooled at 10 K/ps", "note": "Over 32 of 32 sites, with a standard error of about 0.03. At 1 of those 32 sites it rests on a form that is shallow in r²SCAN, with a filled level over the conduction edge or within 0.3 eV of it, and half or more of such forms ionised in a larger cell.", "r²SCAN": 0.42, "HSE06": 0.2, "DD-PBE0": -0.33, "HISS": -0.15, "HSE06, relaxed": 0.17}, {"member": "In:Ga:Zn = 0:2:1, cooled at 10 K/ps", "note": "Over 31 of 32 sites, with a standard error of about 0.04.", "r²SCAN": 0.4, "HSE06": 0.17, "DD-PBE0": -0.36, "HISS": -0.13, "HSE06, relaxed": 0.14}, {"member": "In:Ga:Zn = 0:1:1, cooled at 10 K/ps", "note": "Over 31 of 32 sites, with a standard error of about 0.03. At 1 of those 31 sites it rests on a form that is shallow in r²SCAN, with a filled level over the conduction edge or within 0.3 eV of it, and half or more of such forms ionised in a larger cell.", "r²SCAN": 0.45, "HSE06": 0.21, "DD-PBE0": -0.29, "HISS": -0.11, "HSE06, relaxed": 0.2}, {"member": "In:Ga:Zn = 0:1:2, cooled at 30 K/ps", "note": "Over 27 of 28 sites, with a standard error of about 0.03. At 4 of those 27 sites it rests on a form that is shallow in r²SCAN, with a filled level over the conduction edge or within 0.3 eV of it, and half or more of such forms ionised in a larger cell.", "r²SCAN": 0.55, "HSE06": 0.33, "DD-PBE0": -0.15, "HISS": 0.03, "HSE06, relaxed": 0.31}, {"member": "In:Ga:Zn = 0:1:5, cooled at 30 K/ps", "note": "Over 28 of 28 sites, with a standard error of about 0.04. At 4 of those 28 sites it rests on a form that is shallow in r²SCAN, with a filled level over the conduction edge or within 0.3 eV of it, and half or more of such forms ionised in a larger cell.", "r²SCAN": 0.66, "HSE06": 0.44, "DD-PBE0": 0.0, "HISS": 0.13, "HSE06, relaxed": 0.42}], "agreement": {"margin": 0.05, "all methods": {"on_each_member's_sign": {"agree": 0, "disagree": 5, "too_close_to_tell": 1}, "on_each_pair's_order": {"agree": 12, "disagree": 0, "too_close_to_tell": 3}}, "HSE06 against r²SCAN": {"on_each_member's_sign": {"agree": 5, "disagree": 0, "too_close_to_tell": 1}, "on_each_pair's_order": {"agree": 12, "disagree": 0, "too_close_to_tell": 3}, "mean_difference": -0.227, "mean_absolute_difference_as_percent_of_the_mean_size": 49.5, "mean_absolute_difference_in_changes_between_members_as_percent_of_their_mean_size": 5.8}, "DD-PBE0 against r²SCAN": {"on_each_member's_sign": {"agree": 0, "disagree": 5, "too_close_to_tell": 1}, "on_each_pair's_order": {"agree": 12, "disagree": 0, "too_close_to_tell": 3}, "mean_difference": -0.727, "mean_absolute_difference_as_percent_of_the_mean_size": 158.5, "mean_absolute_difference_in_changes_between_members_as_percent_of_their_mean_size": 27.2}, "HISS against r²SCAN": {"on_each_member's_sign": {"agree": 1, "disagree": 4, "too_close_to_tell": 1}, "on_each_pair's_order": {"agree": 12, "disagree": 0, "too_close_to_tell": 3}, "mean_difference": -0.55, "mean_absolute_difference_as_percent_of_the_mean_size": 120.0, "mean_absolute_difference_in_changes_between_members_as_percent_of_their_mean_size": 20.6}, "HSE06, relaxed against r²SCAN": {"on_each_member's_sign": {"agree": 5, "disagree": 0, "too_close_to_tell": 1}, "on_each_pair's_order": {"agree": 12, "disagree": 0, "too_close_to_tell": 3}, "mean_difference": -0.25, "mean_absolute_difference_as_percent_of_the_mean_size": 54.5, "mean_absolute_difference_in_changes_between_members_as_percent_of_their_mean_size": 6.6}}}, {"quantity": "the mean over sites of the formation energy at charge +1, in eV", "methods_and_checks": ["Plane-wave PAW DFT, in periodic amorphous cells of about 72 metal atoms that a learned potential quenched and r²SCAN relaxed. r²SCAN found the structures, and the hybrids are single points there. DD-PBE0 has 1/ε∞ of exact exchange, and HISS is a double range-separated hybrid. \"HSE06, relaxed\" is no single point, but has each structure converged again in HSE06. At each charge DFT relaxed starting structures about the site, and for a full shell that stayed there a learned potential proposed more. The lowest form at the site was taken, which needn't be the lowest in the cell. Where hops were searched, it then settled, step by step, into any lower minimum that it reaches with its electrons kept, either over less than 0.2 eV or, if that minimum is no hop away, by a way no higher than its lowest hop. Values are for the settled form unless they say otherwise. H was searched throughout one sphere, of radius 3.5 Å about an O, so its forms lie at different places. At +1 it's a hydroxyl. At −1 it was searched as H⁻ on metal, and separately as a hydroxyl beside two electrons that metals trap within 4.2 Å of the H, and a level takes the lower of those in each method unless it says otherwise. That second search mostly began by drawing two metals together as the O between them made way. It had no learned potential, hops or settling, so how fast its form arises is unknown, and charge 0 wasn't started from it. A formation energy has the Fermi level at the conduction edge, counts O from ½O₂ and H from ½H₂ at rest, and has Kumagai and Oba's correction for a charge's images. A level (q/q′) is the Fermi level at which those charges tie. Levels are counted from the same method's conduction edge in the perfect cell, with its atoms at rest, so a negative one is in the gap and a positive one in the band. A site that has no such form, as one that traps nothing, has no value. Two sites of a cell that give the same values, as where they lead to one form, count once. The methods share their sites, so they can agree on a difference that is only the sites' scatter, and the margin is only about one standard error of a difference. From each method's conduction edge, 29 levels lay on average 0.57 eV higher in r²SCAN than in the RPA with G₀W₀'s edge, and 0.40 higher in HSE06 (19 and 14% of G₀W₀'s gap). DD-PBE0's and HISS's differed from the RPA's by 2 and 5% of it (root mean squares), though their gaps are 17% wider. In a larger sample r²SCAN's offset from the RPA was about 60% greater in Ga₂O₃ than in In-rich films, and HSE06's 35% (from seven and eight levels), so both probably understate a fall in levels with Ga. Shallow forms may ionise in a larger cell, and are commonest in films with little Ga. We found no measured thermodynamic level or formation energy of this defect in an amorphous film, so those and their trends with composition are unchecked. r²SCAN and HSE06 make H a shallow donor in crystalline ZnO, In₂O₃ and β-Ga₂O₃, as H or muonium is observed to be, while DD-PBE0 and HISS put its (+1/−1) level 0.3 eV under β-Ga₂O₃'s conduction edge. In dense amorphous InGaZnO₄ each method makes the lowest H⁺ stabler than the lowest H⁻ up to the conduction edge, in all eight cells, and in HSE06 no neutral atom was stable at any of 58 sites, as measured carriers and muons imply. A hydroxyl beside two trapped electrons, which was searched after that check, is stabler than the cell's lowest H⁺ at the edge in one of them in DD-PBE0 and HISS, and in none in r²SCAN or HSE06. With no bar set, H⁻'s filled level there (at the 50 or so sites where it stood out from the valence band) was on average 27% shallower in HSE06 than a measured state that grows with H but may be OH's, and 3 to 6% deeper in HISS and DD-PBE0. Five of hydrogen's harmonic wavenumbers in crystalline ZnO and In₂O₃ were 5.3% from measured ones in r²SCAN (root mean square, with the stretches' anharmonicity taken out), which just misses our bar of 5%. HSE06's gap of amorphous InGaZnO₄ is 21% under measured ones, and DD-PBE0's and HISS's are 8 to 9% over."], "members": [{"member": "In:Ga:Zn = 0:1:0, cooled at 10 K/ps", "note": "Over 31 of 32 sites, with a standard error of about 0.04.", "r²SCAN": -0.06, "HSE06": 0.17, "DD-PBE0": 0.69, "HISS": 0.53, "HSE06, relaxed": 0.2}, {"member": "In:Ga:Zn = 0:5:1, cooled at 10 K/ps", "note": "Over 31 of 32 sites, with a standard error of about 0.04.", "r²SCAN": -0.23, "HSE06": 0.0, "DD-PBE0": 0.53, "HISS": 0.35, "HSE06, relaxed": 0.03}, {"member": "In:Ga:Zn = 0:2:1, cooled at 10 K/ps", "note": "Over 32 of 32 sites, with a standard error of about 0.04.", "r²SCAN": -0.32, "HSE06": -0.06, "DD-PBE0": 0.47, "HISS": 0.28, "HSE06, relaxed": -0.04}, {"member": "In:Ga:Zn = 0:1:1, cooled at 10 K/ps", "note": "Over 31 of 32 sites, with a standard error of about 0.04.", "r²SCAN": -0.35, "HSE06": -0.1, "DD-PBE0": 0.4, "HISS": 0.23, "HSE06, relaxed": -0.08}, {"member": "In:Ga:Zn = 0:1:2, cooled at 30 K/ps", "note": "Over 27 of 28 sites, with a standard error of about 0.05.", "r²SCAN": -0.58, "HSE06": -0.33, "DD-PBE0": 0.16, "HISS": 0.0, "HSE06, relaxed": -0.31}, {"member": "In:Ga:Zn = 0:1:5, cooled at 30 K/ps", "note": "Over 28 of 28 sites, with a standard error of about 0.05.", "r²SCAN": -0.74, "HSE06": -0.5, "DD-PBE0": -0.06, "HISS": -0.19, "HSE06, relaxed": -0.48}], "agreement": {"margin": 0.08, "all methods": {"on_each_member's_sign": {"agree": 0, "disagree": 4, "too_close_to_tell": 2}, "on_each_pair's_order": {"agree": 13, "disagree": 0, "too_close_to_tell": 2}}, "HSE06 against r²SCAN": {"on_each_member's_sign": {"agree": 3, "disagree": 0, "too_close_to_tell": 3}, "on_each_pair's_order": {"agree": 13, "disagree": 0, "too_close_to_tell": 2}, "mean_difference": 0.243, "mean_absolute_difference_as_percent_of_the_mean_size": 64.0, "mean_absolute_difference_in_changes_between_members_as_percent_of_their_mean_size": 4.9}, "DD-PBE0 against r²SCAN": {"on_each_member's_sign": {"agree": 0, "disagree": 4, "too_close_to_tell": 2}, "on_each_pair's_order": {"agree": 13, "disagree": 0, "too_close_to_tell": 2}, "mean_difference": 0.745, "mean_absolute_difference_as_percent_of_the_mean_size": 196.1, "mean_absolute_difference_in_changes_between_members_as_percent_of_their_mean_size": 13.6}, "HISS against r²SCAN": {"on_each_member's_sign": {"agree": 1, "disagree": 3, "too_close_to_tell": 2}, "on_each_pair's_order": {"agree": 13, "disagree": 0, "too_close_to_tell": 2}, "mean_difference": 0.58, "mean_absolute_difference_as_percent_of_the_mean_size": 152.6, "mean_absolute_difference_in_changes_between_members_as_percent_of_their_mean_size": 6.3}, "HSE06, relaxed against r²SCAN": {"on_each_member's_sign": {"agree": 2, "disagree": 0, "too_close_to_tell": 4}, "on_each_pair's_order": {"agree": 13, "disagree": 0, "too_close_to_tell": 2}, "mean_difference": 0.267, "mean_absolute_difference_as_percent_of_the_mean_size": 70.2, "mean_absolute_difference_in_changes_between_members_as_percent_of_their_mean_size": 3.1}}}, {"quantity": "the mean over sites of the formation energy at charge −1, in eV", "methods_and_checks": ["Plane-wave PAW DFT, in periodic amorphous cells of about 72 metal atoms that a learned potential quenched and r²SCAN relaxed. r²SCAN found the structures, and the hybrids are single points there. DD-PBE0 has 1/ε∞ of exact exchange, and HISS is a double range-separated hybrid. \"HSE06, relaxed\" is no single point, but has each structure converged again in HSE06. At each charge DFT relaxed starting structures about the site, and for a full shell that stayed there a learned potential proposed more. The lowest form at the site was taken, which needn't be the lowest in the cell. Where hops were searched, it then settled, step by step, into any lower minimum that it reaches with its electrons kept, either over less than 0.2 eV or, if that minimum is no hop away, by a way no higher than its lowest hop. Values are for the settled form unless they say otherwise. H was searched throughout one sphere, of radius 3.5 Å about an O, so its forms lie at different places. At +1 it's a hydroxyl. At −1 it was searched as H⁻ on metal, and separately as a hydroxyl beside two electrons that metals trap within 4.2 Å of the H, and a level takes the lower of those in each method unless it says otherwise. That second search mostly began by drawing two metals together as the O between them made way. It had no learned potential, hops or settling, so how fast its form arises is unknown, and charge 0 wasn't started from it. A formation energy has the Fermi level at the conduction edge, counts O from ½O₂ and H from ½H₂ at rest, and has Kumagai and Oba's correction for a charge's images. A level (q/q′) is the Fermi level at which those charges tie. Levels are counted from the same method's conduction edge in the perfect cell, with its atoms at rest, so a negative one is in the gap and a positive one in the band. A site that has no such form, as one that traps nothing, has no value. Two sites of a cell that give the same values, as where they lead to one form, count once. The methods share their sites, so they can agree on a difference that is only the sites' scatter, and the margin is only about one standard error of a difference. From each method's conduction edge, 29 levels lay on average 0.57 eV higher in r²SCAN than in the RPA with G₀W₀'s edge, and 0.40 higher in HSE06 (19 and 14% of G₀W₀'s gap). DD-PBE0's and HISS's differed from the RPA's by 2 and 5% of it (root mean squares), though their gaps are 17% wider. In a larger sample r²SCAN's offset from the RPA was about 60% greater in Ga₂O₃ than in In-rich films, and HSE06's 35% (from seven and eight levels), so both probably understate a fall in levels with Ga. Shallow forms may ionise in a larger cell, and are commonest in films with little Ga. We found no measured thermodynamic level or formation energy of this defect in an amorphous film, so those and their trends with composition are unchecked. r²SCAN and HSE06 make H a shallow donor in crystalline ZnO, In₂O₃ and β-Ga₂O₃, as H or muonium is observed to be, while DD-PBE0 and HISS put its (+1/−1) level 0.3 eV under β-Ga₂O₃'s conduction edge. In dense amorphous InGaZnO₄ each method makes the lowest H⁺ stabler than the lowest H⁻ up to the conduction edge, in all eight cells, and in HSE06 no neutral atom was stable at any of 58 sites, as measured carriers and muons imply. A hydroxyl beside two trapped electrons, which was searched after that check, is stabler than the cell's lowest H⁺ at the edge in one of them in DD-PBE0 and HISS, and in none in r²SCAN or HSE06. With no bar set, H⁻'s filled level there (at the 50 or so sites where it stood out from the valence band) was on average 27% shallower in HSE06 than a measured state that grows with H but may be OH's, and 3 to 6% deeper in HISS and DD-PBE0. Five of hydrogen's harmonic wavenumbers in crystalline ZnO and In₂O₃ were 5.3% from measured ones in r²SCAN (root mean square, with the stretches' anharmonicity taken out), which just misses our bar of 5%. HSE06's gap of amorphous InGaZnO₄ is 21% under measured ones, and DD-PBE0's and HISS's are 8 to 9% over."], "members": [{"member": "In:Ga:Zn = 0:1:0, cooled at 10 K/ps", "note": "Over 30 of 32 sites, with a standard error of about 0.06.", "r²SCAN": 0.49, "HSE06": 0.26, "DD-PBE0": -0.27, "HISS": -0.11, "HSE06, relaxed": 0.24}, {"member": "In:Ga:Zn = 0:5:1, cooled at 10 K/ps", "note": "Over 32 of 32 sites, with a standard error of about 0.05. At 1 of those 32 sites it rests on a form that is shallow in r²SCAN, with a filled level over the conduction edge or within 0.3 eV of it, and half or more of such forms ionised in a larger cell.", "r²SCAN": 0.62, "HSE06": 0.41, "DD-PBE0": -0.11, "HISS": 0.07, "HSE06, relaxed": 0.39}, {"member": "In:Ga:Zn = 0:2:1, cooled at 10 K/ps", "note": "Over 31 of 32 sites, with a standard error of about 0.07.", "r²SCAN": 0.47, "HSE06": 0.25, "DD-PBE0": -0.26, "HISS": 0.0, "HSE06, relaxed": 0.23}, {"member": "In:Ga:Zn = 0:1:1, cooled at 10 K/ps", "note": "Over 31 of 32 sites, with a standard error of about 0.06. At 1 of those 31 sites it rests on a form that is shallow in r²SCAN, with a filled level over the conduction edge or within 0.3 eV of it, and half or more of such forms ionised in a larger cell.", "r²SCAN": 0.54, "HSE06": 0.33, "DD-PBE0": -0.19, "HISS": 0.0, "HSE06, relaxed": 0.31}, {"member": "In:Ga:Zn = 0:1:2, cooled at 30 K/ps", "note": "Over 27 of 28 sites, with a standard error of about 0.05. At 4 of those 27 sites it rests on a form that is shallow in r²SCAN, with a filled level over the conduction edge or within 0.3 eV of it, and half or more of such forms ionised in a larger cell.", "r²SCAN": 0.53, "HSE06": 0.34, "DD-PBE0": -0.14, "HISS": 0.06, "HSE06, relaxed": 0.32}, {"member": "In:Ga:Zn = 0:1:5, cooled at 30 K/ps", "note": "Over 27 of 28 sites, with a standard error of about 0.06. At 4 of those 27 sites it rests on a form that is shallow in r²SCAN, with a filled level over the conduction edge or within 0.3 eV of it, and half or more of such forms ionised in a larger cell.", "r²SCAN": 0.59, "HSE06": 0.39, "DD-PBE0": -0.04, "HISS": 0.09, "HSE06, relaxed": 0.38}], "agreement": {"margin": 0.09, "all methods": {"on_each_member's_sign": {"agree": 0, "disagree": 5, "too_close_to_tell": 1}, "on_each_pair's_order": {"agree": 2, "disagree": 0, "too_close_to_tell": 13}}, "HSE06 against r²SCAN": {"on_each_member's_sign": {"agree": 6, "disagree": 0}, "on_each_pair's_order": {"agree": 4, "disagree": 0, "too_close_to_tell": 11}, "mean_difference": -0.21, "mean_absolute_difference_as_percent_of_the_mean_size": 38.9, "mean_absolute_difference_in_changes_between_members_as_percent_of_their_mean_size": null}, "DD-PBE0 against r²SCAN": {"on_each_member's_sign": {"agree": 0, "disagree": 5, "too_close_to_tell": 1}, "on_each_pair's_order": {"agree": 4, "disagree": 0, "too_close_to_tell": 11}, "mean_difference": -0.708, "mean_absolute_difference_as_percent_of_the_mean_size": 131.2, "mean_absolute_difference_in_changes_between_members_as_percent_of_their_mean_size": null}, "HISS against r²SCAN": {"on_each_member's_sign": {"agree": 0, "disagree": 1, "too_close_to_tell": 5}, "on_each_pair's_order": {"agree": 2, "disagree": 0, "too_close_to_tell": 13}, "mean_difference": -0.522, "mean_absolute_difference_as_percent_of_the_mean_size": 96.6, "mean_absolute_difference_in_changes_between_members_as_percent_of_their_mean_size": null}, "HSE06, relaxed against r²SCAN": {"on_each_member's_sign": {"agree": 6, "disagree": 0}, "on_each_pair's_order": {"agree": 4, "disagree": 0, "too_close_to_tell": 11}, "mean_difference": -0.228, "mean_absolute_difference_as_percent_of_the_mean_size": 42.3, "mean_absolute_difference_in_changes_between_members_as_percent_of_their_mean_size": null}}}, {"quantity": "the mean over sites of the highest filled Kohn–Sham level with over 8% on H, where that is near or over the valence edge, at charge −1, from the conduction edge, in eV", "methods_and_checks": ["Plane-wave PAW DFT, in periodic amorphous cells of about 72 metal atoms that a learned potential quenched and r²SCAN relaxed. r²SCAN found the structures, and the hybrids are single points there. DD-PBE0 has 1/ε∞ of exact exchange, and HISS is a double range-separated hybrid. \"HSE06, relaxed\" is no single point, but has each structure converged again in HSE06. At each charge DFT relaxed starting structures about the site, and for a full shell that stayed there a learned potential proposed more. The lowest form at the site was taken, which needn't be the lowest in the cell. Where hops were searched, it then settled, step by step, into any lower minimum that it reaches with its electrons kept, either over less than 0.2 eV or, if that minimum is no hop away, by a way no higher than its lowest hop. Values are for the settled form unless they say otherwise. H was searched throughout one sphere, of radius 3.5 Å about an O, so its forms lie at different places. At +1 it's a hydroxyl. At −1 it was searched as H⁻ on metal, and separately as a hydroxyl beside two electrons that metals trap within 4.2 Å of the H, and a level takes the lower of those in each method unless it says otherwise. That second search mostly began by drawing two metals together as the O between them made way. It had no learned potential, hops or settling, so how fast its form arises is unknown, and charge 0 wasn't started from it. A formation energy has the Fermi level at the conduction edge, counts O from ½O₂ and H from ½H₂ at rest, and has Kumagai and Oba's correction for a charge's images. A level (q/q′) is the Fermi level at which those charges tie. Levels are counted from the same method's conduction edge in the perfect cell, with its atoms at rest, so a negative one is in the gap and a positive one in the band. A site that has no such form, as one that traps nothing, has no value. Two sites of a cell that give the same values, as where they lead to one form, count once. The methods share their sites, so they can agree on a difference that is only the sites' scatter, and the margin is only about one standard error of a difference. From each method's conduction edge, 29 levels lay on average 0.57 eV higher in r²SCAN than in the RPA with G₀W₀'s edge, and 0.40 higher in HSE06 (19 and 14% of G₀W₀'s gap). DD-PBE0's and HISS's differed from the RPA's by 2 and 5% of it (root mean squares), though their gaps are 17% wider. In a larger sample r²SCAN's offset from the RPA was about 60% greater in Ga₂O₃ than in In-rich films, and HSE06's 35% (from seven and eight levels), so both probably understate a fall in levels with Ga. Shallow forms may ionise in a larger cell, and are commonest in films with little Ga. We found no measured thermodynamic level or formation energy of this defect in an amorphous film, so those and their trends with composition are unchecked. r²SCAN and HSE06 make H a shallow donor in crystalline ZnO, In₂O₃ and β-Ga₂O₃, as H or muonium is observed to be, while DD-PBE0 and HISS put its (+1/−1) level 0.3 eV under β-Ga₂O₃'s conduction edge. In dense amorphous InGaZnO₄ each method makes the lowest H⁺ stabler than the lowest H⁻ up to the conduction edge, in all eight cells, and in HSE06 no neutral atom was stable at any of 58 sites, as measured carriers and muons imply. A hydroxyl beside two trapped electrons, which was searched after that check, is stabler than the cell's lowest H⁺ at the edge in one of them in DD-PBE0 and HISS, and in none in r²SCAN or HSE06. With no bar set, H⁻'s filled level there (at the 50 or so sites where it stood out from the valence band) was on average 27% shallower in HSE06 than a measured state that grows with H but may be OH's, and 3 to 6% deeper in HISS and DD-PBE0. Five of hydrogen's harmonic wavenumbers in crystalline ZnO and In₂O₃ were 5.3% from measured ones in r²SCAN (root mean square, with the stretches' anharmonicity taken out), which just misses our bar of 5%. HSE06's gap of amorphous InGaZnO₄ is 21% under measured ones, and DD-PBE0's and HISS's are 8 to 9% over."], "members": [{"member": "In:Ga:Zn = 0:1:0, cooled at 10 K/ps", "note": "Over 27 of 32 sites, with a standard error of about 0.05. It leaves out any site whose level is buried in the valence band in one of these methods, and so may be too shallow.", "HSE06": -2.99, "DD-PBE0": -4.23, "HISS": -3.9, "HSE06, relaxed": -3.01}, {"member": "In:Ga:Zn = 0:5:1, cooled at 10 K/ps", "note": "Over 21 of 32 sites, with a standard error of about 0.04. It leaves out any site whose level is buried in the valence band in one of these methods, and so may be too shallow.", "r²SCAN": -1.77, "HSE06": -2.79, "DD-PBE0": -4.04, "HISS": -3.66, "HSE06, relaxed": -2.79}, {"member": "In:Ga:Zn = 0:2:1, cooled at 10 K/ps", "note": "Over 17 of 32 sites, with a standard error of about 0.07. It leaves out any site whose level is buried in the valence band in one of these methods, and so may be too shallow.", "HSE06": -2.69, "DD-PBE0": -3.99, "HISS": -3.55, "HSE06, relaxed": -2.71}, {"member": "In:Ga:Zn = 0:1:1, cooled at 10 K/ps", "note": "Over 26 of 32 sites, with a standard error of about 0.05. It leaves out any site whose level is buried in the valence band in one of these methods, and so may be too shallow.", "HSE06": -2.42, "DD-PBE0": -3.64, "HISS": -3.24, "HSE06, relaxed": -2.44}, {"member": "In:Ga:Zn = 0:1:2, cooled at 30 K/ps", "note": "Over 19 of 28 sites, with a standard error of about 0.06. It leaves out any site whose level is buried in the valence band in one of these methods, and so may be too shallow.", "HSE06": -2.33, "DD-PBE0": -3.52, "HISS": -3.15, "HSE06, relaxed": -2.35}, {"member": "In:Ga:Zn = 0:1:5, cooled at 30 K/ps", "note": "Over 17 of 28 sites, with a standard error of about 0.06. It leaves out any site whose level is buried in the valence band in one of these methods, and so may be too shallow.", "HSE06": -2.06, "DD-PBE0": -3.1, "HISS": -2.85, "HSE06, relaxed": -2.06}], "agreement": {"margin": 0.11, "all methods": {"on_each_member's_sign": {"agree": 6, "disagree": 0}, "on_each_pair's_order": {"agree": 13, "disagree": 0, "too_close_to_tell": 2}}, "DD-PBE0 against HSE06": {"on_each_member's_sign": {"agree": 6, "disagree": 0}, "on_each_pair's_order": {"agree": 13, "disagree": 0, "too_close_to_tell": 2}, "mean_difference": -1.21, "mean_absolute_difference_as_percent_of_the_mean_size": 47.4, "mean_absolute_difference_in_changes_between_members_as_percent_of_their_mean_size": 23.8}, "HISS against HSE06": {"on_each_member's_sign": {"agree": 6, "disagree": 0}, "on_each_pair's_order": {"agree": 13, "disagree": 0, "too_close_to_tell": 2}, "mean_difference": -0.845, "mean_absolute_difference_as_percent_of_the_mean_size": 33.2, "mean_absolute_difference_in_changes_between_members_as_percent_of_their_mean_size": 12.5}, "HSE06, relaxed against HSE06": {"on_each_member's_sign": {"agree": 6, "disagree": 0}, "on_each_pair's_order": {"agree": 13, "disagree": 0, "too_close_to_tell": 2}, "mean_difference": -0.0133, "mean_absolute_difference_as_percent_of_the_mean_size": 0.5, "mean_absolute_difference_in_changes_between_members_as_percent_of_their_mean_size": 2.5}}}, {"quantity": "the mean over sites of the trapped electrons' Kohn–Sham level, where it's the highest filled one, at charge −1, from the conduction edge, in eV", "methods_and_checks": ["Plane-wave PAW DFT, in periodic amorphous cells of about 72 metal atoms that a learned potential quenched and r²SCAN relaxed. r²SCAN found the structures, and the hybrids are single points there. DD-PBE0 has 1/ε∞ of exact exchange, and HISS is a double range-separated hybrid. \"HSE06, relaxed\" is no single point, but has each structure converged again in HSE06. At each charge DFT relaxed starting structures about the site, and for a full shell that stayed there a learned potential proposed more. The lowest form at the site was taken, which needn't be the lowest in the cell. Where hops were searched, it then settled, step by step, into any lower minimum that it reaches with its electrons kept, either over less than 0.2 eV or, if that minimum is no hop away, by a way no higher than its lowest hop. Values are for the settled form unless they say otherwise. H was searched throughout one sphere, of radius 3.5 Å about an O, so its forms lie at different places. At +1 it's a hydroxyl. At −1 it was searched as H⁻ on metal, and separately as a hydroxyl beside two electrons that metals trap within 4.2 Å of the H, and a level takes the lower of those in each method unless it says otherwise. That second search mostly began by drawing two metals together as the O between them made way. It had no learned potential, hops or settling, so how fast its form arises is unknown, and charge 0 wasn't started from it. A formation energy has the Fermi level at the conduction edge, counts O from ½O₂ and H from ½H₂ at rest, and has Kumagai and Oba's correction for a charge's images. A level (q/q′) is the Fermi level at which those charges tie. Levels are counted from the same method's conduction edge in the perfect cell, with its atoms at rest, so a negative one is in the gap and a positive one in the band. A site that has no such form, as one that traps nothing, has no value. Two sites of a cell that give the same values, as where they lead to one form, count once. The methods share their sites, so they can agree on a difference that is only the sites' scatter, and the margin is only about one standard error of a difference. From each method's conduction edge, 29 levels lay on average 0.57 eV higher in r²SCAN than in the RPA with G₀W₀'s edge, and 0.40 higher in HSE06 (19 and 14% of G₀W₀'s gap). DD-PBE0's and HISS's differed from the RPA's by 2 and 5% of it (root mean squares), though their gaps are 17% wider. In a larger sample r²SCAN's offset from the RPA was about 60% greater in Ga₂O₃ than in In-rich films, and HSE06's 35% (from seven and eight levels), so both probably understate a fall in levels with Ga. Shallow forms may ionise in a larger cell, and are commonest in films with little Ga. We found no measured thermodynamic level or formation energy of this defect in an amorphous film, so those and their trends with composition are unchecked. r²SCAN and HSE06 make H a shallow donor in crystalline ZnO, In₂O₃ and β-Ga₂O₃, as H or muonium is observed to be, while DD-PBE0 and HISS put its (+1/−1) level 0.3 eV under β-Ga₂O₃'s conduction edge. In dense amorphous InGaZnO₄ each method makes the lowest H⁺ stabler than the lowest H⁻ up to the conduction edge, in all eight cells, and in HSE06 no neutral atom was stable at any of 58 sites, as measured carriers and muons imply. A hydroxyl beside two trapped electrons, which was searched after that check, is stabler than the cell's lowest H⁺ at the edge in one of them in DD-PBE0 and HISS, and in none in r²SCAN or HSE06. With no bar set, H⁻'s filled level there (at the 50 or so sites where it stood out from the valence band) was on average 27% shallower in HSE06 than a measured state that grows with H but may be OH's, and 3 to 6% deeper in HISS and DD-PBE0. Five of hydrogen's harmonic wavenumbers in crystalline ZnO and In₂O₃ were 5.3% from measured ones in r²SCAN (root mean square, with the stretches' anharmonicity taken out), which just misses our bar of 5%. HSE06's gap of amorphous InGaZnO₄ is 21% under measured ones, and DD-PBE0's and HISS's are 8 to 9% over."], "members": [{"member": "In:Ga:Zn = 0:1:0, cooled at 10 K/ps", "note": "Over 29 of 32 sites, with a standard error of about 0.07. It leaves out any site whose level is buried in the valence band in one of these methods, and so may be too shallow.", "r²SCAN": -1.39, "HSE06": -2.15, "DD-PBE0": -3.31, "HISS": -2.86, "HSE06, relaxed": -2.17}, {"member": "In:Ga:Zn = 0:5:1, cooled at 10 K/ps", "note": "Over 31 of 32 sites, with a standard error of about 0.09. It leaves out any site whose level is buried in the valence band in one of these methods, and so may be too shallow. At 1 of those 31 sites it rests on a form that is shallow in r²SCAN, with a filled level over the conduction edge or within 0.3 eV of it, and half or more of such forms ionised in a larger cell.", "r²SCAN": -1.22, "HSE06": -1.98, "DD-PBE0": -3.14, "HISS": -2.65, "HSE06, relaxed": -2.0}, {"member": "In:Ga:Zn = 0:2:1, cooled at 10 K/ps", "note": "Over 27 of 32 sites, with a standard error of about 0.09. It leaves out any site whose level is buried in the valence band in one of these methods, and so may be too shallow. At 2 of those 27 sites it rests on a form that is shallow in r²SCAN, with a filled level over the conduction edge or within 0.3 eV of it, and half or more of such forms ionised in a larger cell.", "r²SCAN": -0.97, "HSE06": -1.7, "DD-PBE0": -2.87, "HISS": -2.3, "HSE06, relaxed": -1.72}, {"member": "In:Ga:Zn = 0:1:1, cooled at 10 K/ps", "note": "Over 30 of 32 sites, with a standard error of about 0.06. It leaves out any site whose level is buried in the valence band in one of these methods, and so may be too shallow. At 1 of those 30 sites it rests on a form that is shallow in r²SCAN, with a filled level over the conduction edge or within 0.3 eV of it, and half or more of such forms ionised in a larger cell.", "r²SCAN": -0.92, "HSE06": -1.68, "DD-PBE0": -2.79, "HISS": -2.29, "HSE06, relaxed": -1.68}, {"member": "In:Ga:Zn = 0:1:2, cooled at 30 K/ps", "note": "Over 27 of 28 sites, with a standard error of about 0.07. It leaves out any site whose level is buried in the valence band in one of these methods, and so may be too shallow. At 6 of those 27 sites it rests on a form that is shallow in r²SCAN, with a filled level over the conduction edge or within 0.3 eV of it, and half or more of such forms ionised in a larger cell.", "r²SCAN": -0.55, "HSE06": -1.23, "DD-PBE0": -2.28, "HISS": -1.75, "HSE06, relaxed": -1.25}, {"member": "In:Ga:Zn = 0:1:5, cooled at 30 K/ps", "note": "Over 28 of 28 sites, with a standard error of about 0.08. It leaves out any site whose level is buried in the valence band in one of these methods, and so may be too shallow. At 11 of those 28 sites it rests on a form that is shallow in r²SCAN, with a filled level over the conduction edge or within 0.3 eV of it, and half or more of such forms ionised in a larger cell.", "r²SCAN": -0.41, "HSE06": -1.08, "DD-PBE0": -2.02, "HISS": -1.59, "HSE06, relaxed": -1.1}], "agreement": {"margin": 0.13, "all methods": {"on_each_member's_sign": {"agree": 6, "disagree": 0}, "on_each_pair's_order": {"agree": 14, "disagree": 0, "too_close_to_tell": 1}}, "HSE06 against r²SCAN": {"on_each_member's_sign": {"agree": 6, "disagree": 0}, "on_each_pair's_order": {"agree": 14, "disagree": 0, "too_close_to_tell": 1}, "mean_difference": -0.727, "mean_absolute_difference_as_percent_of_the_mean_size": 79.9, "mean_absolute_difference_in_changes_between_members_as_percent_of_their_mean_size": 10.3}, "DD-PBE0 against r²SCAN": {"on_each_member's_sign": {"agree": 6, "disagree": 0}, "on_each_pair's_order": {"agree": 14, "disagree": 0, "too_close_to_tell": 1}, "mean_difference": -1.83, "mean_absolute_difference_as_percent_of_the_mean_size": 200.5, "mean_absolute_difference_in_changes_between_members_as_percent_of_their_mean_size": 30.9}, "HISS against r²SCAN": {"on_each_member's_sign": {"agree": 6, "disagree": 0}, "on_each_pair's_order": {"agree": 14, "disagree": 0, "too_close_to_tell": 1}, "mean_difference": -1.33, "mean_absolute_difference_as_percent_of_the_mean_size": 146.2, "mean_absolute_difference_in_changes_between_members_as_percent_of_their_mean_size": 31.3}, "HSE06, relaxed against r²SCAN": {"on_each_member's_sign": {"agree": 6, "disagree": 0}, "on_each_pair's_order": {"agree": 14, "disagree": 0, "too_close_to_tell": 1}, "mean_difference": -0.743, "mean_absolute_difference_as_percent_of_the_mean_size": 81.7, "mean_absolute_difference_in_changes_between_members_as_percent_of_their_mean_size": 10.1}}}, {"quantity": "the mean over sites of the level (+1/−1) from the conduction edge with H⁻ alone at −1, in eV", "methods_and_checks": ["Plane-wave PAW DFT, in periodic amorphous cells of about 72 metal atoms that a learned potential quenched and r²SCAN relaxed. r²SCAN found the structures, and the hybrids are single points there. DD-PBE0 has 1/ε∞ of exact exchange, and HISS is a double range-separated hybrid. \"HSE06, relaxed\" is no single point, but has each structure converged again in HSE06. At each charge DFT relaxed starting structures about the site, and for a full shell that stayed there a learned potential proposed more. The lowest form at the site was taken, which needn't be the lowest in the cell. Where hops were searched, it then settled, step by step, into any lower minimum that it reaches with its electrons kept, either over less than 0.2 eV or, if that minimum is no hop away, by a way no higher than its lowest hop. Values are for the settled form unless they say otherwise. H was searched throughout one sphere, of radius 3.5 Å about an O, so its forms lie at different places. At +1 it's a hydroxyl. At −1 it was searched as H⁻ on metal, and separately as a hydroxyl beside two electrons that metals trap within 4.2 Å of the H, and a level takes the lower of those in each method unless it says otherwise. That second search mostly began by drawing two metals together as the O between them made way. It had no learned potential, hops or settling, so how fast its form arises is unknown, and charge 0 wasn't started from it. A formation energy has the Fermi level at the conduction edge, counts O from ½O₂ and H from ½H₂ at rest, and has Kumagai and Oba's correction for a charge's images. A level (q/q′) is the Fermi level at which those charges tie. Levels are counted from the same method's conduction edge in the perfect cell, with its atoms at rest, so a negative one is in the gap and a positive one in the band. A site that has no such form, as one that traps nothing, has no value. Two sites of a cell that give the same values, as where they lead to one form, count once. The methods share their sites, so they can agree on a difference that is only the sites' scatter, and the margin is only about one standard error of a difference. From each method's conduction edge, 29 levels lay on average 0.57 eV higher in r²SCAN than in the RPA with G₀W₀'s edge, and 0.40 higher in HSE06 (19 and 14% of G₀W₀'s gap). DD-PBE0's and HISS's differed from the RPA's by 2 and 5% of it (root mean squares), though their gaps are 17% wider. In a larger sample r²SCAN's offset from the RPA was about 60% greater in Ga₂O₃ than in In-rich films, and HSE06's 35% (from seven and eight levels), so both probably understate a fall in levels with Ga. Shallow forms may ionise in a larger cell, and are commonest in films with little Ga. We found no measured thermodynamic level or formation energy of this defect in an amorphous film, so those and their trends with composition are unchecked. r²SCAN and HSE06 make H a shallow donor in crystalline ZnO, In₂O₃ and β-Ga₂O₃, as H or muonium is observed to be, while DD-PBE0 and HISS put its (+1/−1) level 0.3 eV under β-Ga₂O₃'s conduction edge. In dense amorphous InGaZnO₄ each method makes the lowest H⁺ stabler than the lowest H⁻ up to the conduction edge, in all eight cells, and in HSE06 no neutral atom was stable at any of 58 sites, as measured carriers and muons imply. A hydroxyl beside two trapped electrons, which was searched after that check, is stabler than the cell's lowest H⁺ at the edge in one of them in DD-PBE0 and HISS, and in none in r²SCAN or HSE06. With no bar set, H⁻'s filled level there (at the 50 or so sites where it stood out from the valence band) was on average 27% shallower in HSE06 than a measured state that grows with H but may be OH's, and 3 to 6% deeper in HISS and DD-PBE0. Five of hydrogen's harmonic wavenumbers in crystalline ZnO and In₂O₃ were 5.3% from measured ones in r²SCAN (root mean square, with the stretches' anharmonicity taken out), which just misses our bar of 5%. HSE06's gap of amorphous InGaZnO₄ is 21% under measured ones, and DD-PBE0's and HISS's are 8 to 9% over."], "members": [{"member": "In:Ga:Zn = 0:1:0, cooled at 10 K/ps", "note": "Over 31 of 32 sites, with a standard error of about 0.04.", "r²SCAN": 0.4, "HSE06": 0.18, "DD-PBE0": -0.36, "HISS": -0.21, "HSE06, relaxed": 0.15}, {"member": "In:Ga:Zn = 0:5:1, cooled at 10 K/ps", "note": "Over 32 of 32 sites, with a standard error of about 0.03.", "r²SCAN": 0.5, "HSE06": 0.29, "DD-PBE0": -0.25, "HISS": -0.07, "HSE06, relaxed": 0.26}, {"member": "In:Ga:Zn = 0:2:1, cooled at 10 K/ps", "note": "Over 32 of 32 sites, with a standard error of about 0.04.", "r²SCAN": 0.5, "HSE06": 0.28, "DD-PBE0": -0.26, "HISS": -0.05, "HSE06, relaxed": 0.26}, {"member": "In:Ga:Zn = 0:1:1, cooled at 10 K/ps", "note": "Over 31 of 32 sites, with a standard error of about 0.03.", "r²SCAN": 0.56, "HSE06": 0.34, "DD-PBE0": -0.18, "HISS": 0.0, "HSE06, relaxed": 0.32}, {"member": "In:Ga:Zn = 0:1:2, cooled at 30 K/ps", "note": "Over 28 of 28 sites, with a standard error of about 0.03.", "r²SCAN": 0.65, "HSE06": 0.44, "DD-PBE0": -0.06, "HISS": 0.11, "HSE06, relaxed": 0.42}, {"member": "In:Ga:Zn = 0:1:5, cooled at 30 K/ps", "note": "Over 28 of 28 sites, with a standard error of about 0.04.", "r²SCAN": 0.74, "HSE06": 0.52, "DD-PBE0": 0.07, "HISS": 0.18, "HSE06, relaxed": 0.5}], "agreement": {"margin": 0.06, "all methods": {"on_each_member's_sign": {"agree": 1, "disagree": 4, "too_close_to_tell": 1}, "on_each_pair's_order": {"agree": 12, "disagree": 0, "too_close_to_tell": 3}}, "HSE06 against r²SCAN": {"on_each_member's_sign": {"agree": 6, "disagree": 0}, "on_each_pair's_order": {"agree": 12, "disagree": 0, "too_close_to_tell": 3}, "mean_difference": -0.217, "mean_absolute_difference_as_percent_of_the_mean_size": 38.8, "mean_absolute_difference_in_changes_between_members_as_percent_of_their_mean_size": 3.6}, "DD-PBE0 against r²SCAN": {"on_each_member's_sign": {"agree": 1, "disagree": 4, "too_close_to_tell": 1}, "on_each_pair's_order": {"agree": 12, "disagree": 0, "too_close_to_tell": 3}, "mean_difference": -0.732, "mean_absolute_difference_as_percent_of_the_mean_size": 131.0, "mean_absolute_difference_in_changes_between_members_as_percent_of_their_mean_size": 27.6}, "HISS against r²SCAN": {"on_each_member's_sign": {"agree": 2, "disagree": 2, "too_close_to_tell": 2}, "on_each_pair's_order": {"agree": 12, "disagree": 0, "too_close_to_tell": 3}, "mean_difference": -0.565, "mean_absolute_difference_as_percent_of_the_mean_size": 101.2, "mean_absolute_difference_in_changes_between_members_as_percent_of_their_mean_size": 18.6}, "HSE06, relaxed against r²SCAN": {"on_each_member's_sign": {"agree": 6, "disagree": 0}, "on_each_pair's_order": {"agree": 12, "disagree": 0, "too_close_to_tell": 3}, "mean_difference": -0.24, "mean_absolute_difference_as_percent_of_the_mean_size": 43.0, "mean_absolute_difference_in_changes_between_members_as_percent_of_their_mean_size": 4.5}}}, {"quantity": "the mean over sites of the formation energy at charge −1 with H⁻ alone, in eV", "methods_and_checks": ["Plane-wave PAW DFT, in periodic amorphous cells of about 72 metal atoms that a learned potential quenched and r²SCAN relaxed. r²SCAN found the structures, and the hybrids are single points there. DD-PBE0 has 1/ε∞ of exact exchange, and HISS is a double range-separated hybrid. \"HSE06, relaxed\" is no single point, but has each structure converged again in HSE06. At each charge DFT relaxed starting structures about the site, and for a full shell that stayed there a learned potential proposed more. The lowest form at the site was taken, which needn't be the lowest in the cell. Where hops were searched, it then settled, step by step, into any lower minimum that it reaches with its electrons kept, either over less than 0.2 eV or, if that minimum is no hop away, by a way no higher than its lowest hop. Values are for the settled form unless they say otherwise. H was searched throughout one sphere, of radius 3.5 Å about an O, so its forms lie at different places. At +1 it's a hydroxyl. At −1 it was searched as H⁻ on metal, and separately as a hydroxyl beside two electrons that metals trap within 4.2 Å of the H, and a level takes the lower of those in each method unless it says otherwise. That second search mostly began by drawing two metals together as the O between them made way. It had no learned potential, hops or settling, so how fast its form arises is unknown, and charge 0 wasn't started from it. A formation energy has the Fermi level at the conduction edge, counts O from ½O₂ and H from ½H₂ at rest, and has Kumagai and Oba's correction for a charge's images. A level (q/q′) is the Fermi level at which those charges tie. Levels are counted from the same method's conduction edge in the perfect cell, with its atoms at rest, so a negative one is in the gap and a positive one in the band. A site that has no such form, as one that traps nothing, has no value. Two sites of a cell that give the same values, as where they lead to one form, count once. The methods share their sites, so they can agree on a difference that is only the sites' scatter, and the margin is only about one standard error of a difference. From each method's conduction edge, 29 levels lay on average 0.57 eV higher in r²SCAN than in the RPA with G₀W₀'s edge, and 0.40 higher in HSE06 (19 and 14% of G₀W₀'s gap). DD-PBE0's and HISS's differed from the RPA's by 2 and 5% of it (root mean squares), though their gaps are 17% wider. In a larger sample r²SCAN's offset from the RPA was about 60% greater in Ga₂O₃ than in In-rich films, and HSE06's 35% (from seven and eight levels), so both probably understate a fall in levels with Ga. Shallow forms may ionise in a larger cell, and are commonest in films with little Ga. We found no measured thermodynamic level or formation energy of this defect in an amorphous film, so those and their trends with composition are unchecked. r²SCAN and HSE06 make H a shallow donor in crystalline ZnO, In₂O₃ and β-Ga₂O₃, as H or muonium is observed to be, while DD-PBE0 and HISS put its (+1/−1) level 0.3 eV under β-Ga₂O₃'s conduction edge. In dense amorphous InGaZnO₄ each method makes the lowest H⁺ stabler than the lowest H⁻ up to the conduction edge, in all eight cells, and in HSE06 no neutral atom was stable at any of 58 sites, as measured carriers and muons imply. A hydroxyl beside two trapped electrons, which was searched after that check, is stabler than the cell's lowest H⁺ at the edge in one of them in DD-PBE0 and HISS, and in none in r²SCAN or HSE06. With no bar set, H⁻'s filled level there (at the 50 or so sites where it stood out from the valence band) was on average 27% shallower in HSE06 than a measured state that grows with H but may be OH's, and 3 to 6% deeper in HISS and DD-PBE0. Five of hydrogen's harmonic wavenumbers in crystalline ZnO and In₂O₃ were 5.3% from measured ones in r²SCAN (root mean square, with the stretches' anharmonicity taken out), which just misses our bar of 5%. HSE06's gap of amorphous InGaZnO₄ is 21% under measured ones, and DD-PBE0's and HISS's are 8 to 9% over."], "members": [{"member": "In:Ga:Zn = 0:1:0, cooled at 10 K/ps", "note": "Over 31 of 32 sites, with a standard error of about 0.07.", "r²SCAN": 0.74, "HSE06": 0.54, "DD-PBE0": -0.02, "HISS": 0.11, "HSE06, relaxed": 0.51}, {"member": "In:Ga:Zn = 0:5:1, cooled at 10 K/ps", "note": "Over 32 of 32 sites, with a standard error of about 0.06.", "r²SCAN": 0.76, "HSE06": 0.58, "DD-PBE0": 0.03, "HISS": 0.21, "HSE06, relaxed": 0.55}, {"member": "In:Ga:Zn = 0:2:1, cooled at 10 K/ps", "note": "Over 32 of 32 sites, with a standard error of about 0.06.", "r²SCAN": 0.69, "HSE06": 0.5, "DD-PBE0": -0.04, "HISS": 0.17, "HSE06, relaxed": 0.49}, {"member": "In:Ga:Zn = 0:1:1, cooled at 10 K/ps", "note": "Over 31 of 32 sites, with a standard error of about 0.06.", "r²SCAN": 0.76, "HSE06": 0.57, "DD-PBE0": 0.04, "HISS": 0.21, "HSE06, relaxed": 0.55}, {"member": "In:Ga:Zn = 0:1:2, cooled at 30 K/ps", "note": "Over 28 of 28 sites, with a standard error of about 0.05.", "r²SCAN": 0.72, "HSE06": 0.54, "DD-PBE0": 0.03, "HISS": 0.2, "HSE06, relaxed": 0.52}, {"member": "In:Ga:Zn = 0:1:5, cooled at 30 K/ps", "note": "Over 27 of 28 sites, with a standard error of about 0.06.", "r²SCAN": 0.74, "HSE06": 0.55, "DD-PBE0": 0.09, "HISS": 0.17, "HSE06, relaxed": 0.54}], "agreement": {"margin": 0.09, "all methods": {"on_each_member's_sign": {"agree": 0, "disagree": 0, "too_close_to_tell": 6}, "on_each_pair's_order": {"agree": 0, "disagree": 0, "too_close_to_tell": 15}}, "HSE06 against r²SCAN": {"on_each_member's_sign": {"agree": 6, "disagree": 0}, "on_each_pair's_order": {"agree": 0, "disagree": 0, "too_close_to_tell": 15}, "mean_difference": -0.188, "mean_absolute_difference_as_percent_of_the_mean_size": 25.6, "mean_absolute_difference_in_changes_between_members_as_percent_of_their_mean_size": null}, "DD-PBE0 against r²SCAN": {"on_each_member's_sign": {"agree": 0, "disagree": 0, "too_close_to_tell": 6}, "on_each_pair's_order": {"agree": 0, "disagree": 0, "too_close_to_tell": 15}, "mean_difference": -0.713, "mean_absolute_difference_as_percent_of_the_mean_size": 97.1, "mean_absolute_difference_in_changes_between_members_as_percent_of_their_mean_size": null}, "HISS against r²SCAN": {"on_each_member's_sign": {"agree": 6, "disagree": 0}, "on_each_pair's_order": {"agree": 0, "disagree": 0, "too_close_to_tell": 15}, "mean_difference": -0.557, "mean_absolute_difference_as_percent_of_the_mean_size": 75.7, "mean_absolute_difference_in_changes_between_members_as_percent_of_their_mean_size": null}, "HSE06, relaxed against r²SCAN": {"on_each_member's_sign": {"agree": 6, "disagree": 0}, "on_each_pair's_order": {"agree": 0, "disagree": 0, "too_close_to_tell": 15}, "mean_difference": -0.208, "mean_absolute_difference_as_percent_of_the_mean_size": 28.3, "mean_absolute_difference_in_changes_between_members_as_percent_of_their_mean_size": null}}}, {"quantity": "the mean over sites of the energy at charge −1 of the hydroxyl beside trapped electrons, over H⁻'s, in eV", "methods_and_checks": ["Plane-wave PAW DFT, in periodic amorphous cells of about 72 metal atoms that a learned potential quenched and r²SCAN relaxed. r²SCAN found the structures, and the hybrids are single points there. DD-PBE0 has 1/ε∞ of exact exchange, and HISS is a double range-separated hybrid. \"HSE06, relaxed\" is no single point, but has each structure converged again in HSE06. At each charge DFT relaxed starting structures about the site, and for a full shell that stayed there a learned potential proposed more. The lowest form at the site was taken, which needn't be the lowest in the cell. Where hops were searched, it then settled, step by step, into any lower minimum that it reaches with its electrons kept, either over less than 0.2 eV or, if that minimum is no hop away, by a way no higher than its lowest hop. Values are for the settled form unless they say otherwise. H was searched throughout one sphere, of radius 3.5 Å about an O, so its forms lie at different places. At +1 it's a hydroxyl. At −1 it was searched as H⁻ on metal, and separately as a hydroxyl beside two electrons that metals trap within 4.2 Å of the H, and a level takes the lower of those in each method unless it says otherwise. That second search mostly began by drawing two metals together as the O between them made way. It had no learned potential, hops or settling, so how fast its form arises is unknown, and charge 0 wasn't started from it. A formation energy has the Fermi level at the conduction edge, counts O from ½O₂ and H from ½H₂ at rest, and has Kumagai and Oba's correction for a charge's images. A level (q/q′) is the Fermi level at which those charges tie. Levels are counted from the same method's conduction edge in the perfect cell, with its atoms at rest, so a negative one is in the gap and a positive one in the band. A site that has no such form, as one that traps nothing, has no value. Two sites of a cell that give the same values, as where they lead to one form, count once. The methods share their sites, so they can agree on a difference that is only the sites' scatter, and the margin is only about one standard error of a difference. From each method's conduction edge, 29 levels lay on average 0.57 eV higher in r²SCAN than in the RPA with G₀W₀'s edge, and 0.40 higher in HSE06 (19 and 14% of G₀W₀'s gap). DD-PBE0's and HISS's differed from the RPA's by 2 and 5% of it (root mean squares), though their gaps are 17% wider. In a larger sample r²SCAN's offset from the RPA was about 60% greater in Ga₂O₃ than in In-rich films, and HSE06's 35% (from seven and eight levels), so both probably understate a fall in levels with Ga. Shallow forms may ionise in a larger cell, and are commonest in films with little Ga. We found no measured thermodynamic level or formation energy of this defect in an amorphous film, so those and their trends with composition are unchecked. r²SCAN and HSE06 make H a shallow donor in crystalline ZnO, In₂O₃ and β-Ga₂O₃, as H or muonium is observed to be, while DD-PBE0 and HISS put its (+1/−1) level 0.3 eV under β-Ga₂O₃'s conduction edge. In dense amorphous InGaZnO₄ each method makes the lowest H⁺ stabler than the lowest H⁻ up to the conduction edge, in all eight cells, and in HSE06 no neutral atom was stable at any of 58 sites, as measured carriers and muons imply. A hydroxyl beside two trapped electrons, which was searched after that check, is stabler than the cell's lowest H⁺ at the edge in one of them in DD-PBE0 and HISS, and in none in r²SCAN or HSE06. With no bar set, H⁻'s filled level there (at the 50 or so sites where it stood out from the valence band) was on average 27% shallower in HSE06 than a measured state that grows with H but may be OH's, and 3 to 6% deeper in HISS and DD-PBE0. Five of hydrogen's harmonic wavenumbers in crystalline ZnO and In₂O₃ were 5.3% from measured ones in r²SCAN (root mean square, with the stretches' anharmonicity taken out), which just misses our bar of 5%. HSE06's gap of amorphous InGaZnO₄ is 21% under measured ones, and DD-PBE0's and HISS's are 8 to 9% over."], "members": [{"member": "In:Ga:Zn = 0:1:0, cooled at 10 K/ps", "note": "Over 30 of 32 sites, with a standard error of about 0.08.", "r²SCAN": -0.18, "HSE06": -0.21, "DD-PBE0": -0.17, "HISS": -0.11, "HSE06, relaxed": -0.21}, {"member": "In:Ga:Zn = 0:5:1, cooled at 10 K/ps", "note": "Over 31 of 32 sites, with a standard error of about 0.06. At 1 of those 31 sites it rests on a form that is shallow in r²SCAN, with a filled level over the conduction edge or within 0.3 eV of it, and half or more of such forms ionised in a larger cell.", "r²SCAN": -0.08, "HSE06": -0.11, "DD-PBE0": -0.06, "HISS": 0.01, "HSE06, relaxed": -0.11}, {"member": "In:Ga:Zn = 0:2:1, cooled at 10 K/ps", "note": "Over 30 of 32 sites, with a standard error of about 0.08. At 2 of those 30 sites it rests on a form that is shallow in r²SCAN, with a filled level over the conduction edge or within 0.3 eV of it, and half or more of such forms ionised in a larger cell.", "r²SCAN": -0.19, "HSE06": -0.22, "DD-PBE0": -0.17, "HISS": -0.09, "HSE06, relaxed": -0.22}, {"member": "In:Ga:Zn = 0:1:1, cooled at 10 K/ps", "note": "Over 31 of 32 sites, with a standard error of about 0.07. At 1 of those 31 sites it rests on a form that is shallow in r²SCAN, with a filled level over the conduction edge or within 0.3 eV of it, and half or more of such forms ionised in a larger cell.", "r²SCAN": -0.12, "HSE06": -0.17, "DD-PBE0": -0.13, "HISS": -0.08, "HSE06, relaxed": -0.17}, {"member": "In:Ga:Zn = 0:1:2, cooled at 30 K/ps", "note": "Over 27 of 28 sites, with a standard error of about 0.05. At 6 of those 27 sites it rests on a form that is shallow in r²SCAN, with a filled level over the conduction edge or within 0.3 eV of it, and half or more of such forms ionised in a larger cell.", "r²SCAN": -0.14, "HSE06": -0.16, "DD-PBE0": -0.11, "HISS": -0.01, "HSE06, relaxed": -0.17}, {"member": "In:Ga:Zn = 0:1:5, cooled at 30 K/ps", "note": "Over 28 of 28 sites, with a standard error of about 0.06. At 11 of those 28 sites it rests on a form that is shallow in r²SCAN, with a filled level over the conduction edge or within 0.3 eV of it, and half or more of such forms ionised in a larger cell.", "r²SCAN": -0.08, "HSE06": -0.09, "DD-PBE0": -0.04, "HISS": 0.09, "HSE06, relaxed": -0.1}], "agreement": {"margin": 0.11, "all methods": {"on_each_member's_sign": {"agree": 0, "disagree": 0, "too_close_to_tell": 6}, "on_each_pair's_order": {"agree": 0, "disagree": 0, "too_close_to_tell": 15}}, "HSE06 against r²SCAN": {"on_each_member's_sign": {"agree": 4, "disagree": 0, "too_close_to_tell": 2}, "on_each_pair's_order": {"agree": 0, "disagree": 0, "too_close_to_tell": 15}, "mean_difference": -0.0283, "mean_absolute_difference_as_percent_of_the_mean_size": 21.5, "mean_absolute_difference_in_changes_between_members_as_percent_of_their_mean_size": null}, "DD-PBE0 against r²SCAN": {"on_each_member's_sign": {"agree": 3, "disagree": 0, "too_close_to_tell": 3}, "on_each_pair's_order": {"agree": 0, "disagree": 0, "too_close_to_tell": 15}, "mean_difference": 0.0183, "mean_absolute_difference_as_percent_of_the_mean_size": 16.5, "mean_absolute_difference_in_changes_between_members_as_percent_of_their_mean_size": null}, "HISS against r²SCAN": {"on_each_member's_sign": {"agree": 0, "disagree": 0, "too_close_to_tell": 6}, "on_each_pair's_order": {"agree": 0, "disagree": 0, "too_close_to_tell": 15}, "mean_difference": 0.1, "mean_absolute_difference_as_percent_of_the_mean_size": 75.9, "mean_absolute_difference_in_changes_between_members_as_percent_of_their_mean_size": null}, "HSE06, relaxed against r²SCAN": {"on_each_member's_sign": {"agree": 4, "disagree": 0, "too_close_to_tell": 2}, "on_each_pair's_order": {"agree": 0, "disagree": 0, "too_close_to_tell": 15}, "mean_difference": -0.0317, "mean_absolute_difference_as_percent_of_the_mean_size": 24.1, "mean_absolute_difference_in_changes_between_members_as_percent_of_their_mean_size": null}}}, {"quantity": "the mean over sites of the barrier of the lowest hop found at charge +1 (the proton moves to another O), in eV", "methods_and_checks": ["Plane-wave PAW DFT, in periodic amorphous cells of about 72 metal atoms that a learned potential quenched and r²SCAN relaxed. r²SCAN found the structures, and the hybrids are single points there. DD-PBE0 has 1/ε∞ of exact exchange, and HISS is a double range-separated hybrid. \"HSE06, relaxed\" is no single point, but has each structure converged again in HSE06. At each charge DFT relaxed starting structures about the site, and for a full shell that stayed there a learned potential proposed more. The lowest form at the site was taken, which needn't be the lowest in the cell. Where hops were searched, it then settled, step by step, into any lower minimum that it reaches with its electrons kept, either over less than 0.2 eV or, if that minimum is no hop away, by a way no higher than its lowest hop. Values are for the settled form unless they say otherwise. H was searched throughout one sphere, of radius 3.5 Å about an O, so its forms lie at different places. At +1 it's a hydroxyl. At −1 it was searched as H⁻ on metal, and separately as a hydroxyl beside two electrons that metals trap within 4.2 Å of the H, and a level takes the lower of those in each method unless it says otherwise. That second search mostly began by drawing two metals together as the O between them made way. It had no learned potential, hops or settling, so how fast its form arises is unknown, and charge 0 wasn't started from it. A hop moves an O or H by over 1.5 Å to another site, or changes what an H is bonded to. It keeps any trapped electrons at every minimum and saddle on its way, and in r²SCAN has a barrier back of at least 0.15 eV. Its barrier is r²SCAN's highest saddle over the start, with no zero-point energy or correction for images. Where it has several, those within 0.1 eV of that one were tested too, and some lower ones, as where its prefactor is large. Its rate adds the waiting time over any of them that lengthens the wait by a quarter or more in some method. An untested one may still be the slowest. A rate is along that one way, and counts no time in any minimum but the start. A hop's end may fall further. A single hop may be undone, so these aren't the activation energies of diffusion. A hop is a site's lowest of its sort in r²SCAN, even where the defect would sooner ionise. A site has no value where none of that sort was converged, and may have none where its search suggests a lower one, so those that have one needn't be typical. Nor has it one in a method in which the hop is shallow, with a filled level at its start or a counted saddle over the conduction edge or within 0.3 eV of it. Two sites of a cell that give the same values, as where they lead to one form, count once. The methods share their sites, so they can agree on a difference that is only the sites' scatter, and the margin is only about one standard error of a difference. Against the RPA at the same structures, 36 barriers of defects with H were on average 12% lower in r²SCAN, and 7 to 8% in HSE06 and DD-PBE0, while HISS's scattered by 12%. For 24 of bare vacancies, the root mean square difference was 5% in HSE06 and DD-PBE0, 10% in r²SCAN and 14% in HISS. Converged again in cells eight times as large, in r²SCAN at the lower cutoff, 61 barriers moved by 0.10 eV (root mean square; 12% of their mean), and most where the defect rearranges the film widely. Nine more had saddles whose filled level lay over r²SCAN's conduction edge or within 0.3 eV of it, and at least four of those ionised. Even with their electrons kept at the defect, the nine fell by 25% on average (17% in HSE06 at those structures), and two by over 75%. We found no measurement of single hops in a film, or of H⁻'s, so only H⁺'s long-range diffusion was tested. For H⁺ in crystalline In₂O₃, HSE06's diffusivity at 450 °C was 6 times the measured one, within our bar of 30 times, but its activation energy was 44% (0.21 eV) too high, which misses our bar of 25%. In amorphous InGaZnO₄, HSE06's diffusivity (a geometric mean of eight cells) was off from four measured ones by a factor of 12 (from the logarithms' root mean square), within the bar of 30, being about 12 times too low at 100 °C and 19 times too high at 400. Its activation energy was 54% (0.44 eV) over the slope through those four, which misses the bar of 25%, and the other methods' were 46 to 68% over. The search was widened after the first comparison, in which HSE06 had a factor of 14 and 61%. The four are from one study, by way of a later paper's figure, of films rich in H whose ratio we took to be 1:1:1, and don't lie on one line: deuterium's slope up to 200 °C is 0.89 eV, and H's from 300 °C is 1.29. In crystalline ZnO, where we set no bar as measured slopes disagree, HSE06's diffusivity at 300 °C was about 85 times two measured ones, which traps may lower. Models of films' anneals and transistors' drift that were built on like calculations have missed their tests against measurements."], "members": [{"member": "In:Ga:Zn = 0:1:0, cooled at 10 K/ps", "note": "Over 28 of 32 sites, with a standard error of about 0.04.", "r²SCAN": 0.66, "HSE06": 0.67, "DD-PBE0": 0.68, "HISS": 0.71, "HSE06, relaxed": 0.67}, {"member": "In:Ga:Zn = 0:5:1, cooled at 10 K/ps", "note": "Over 27 of 32 sites, with a standard error of about 0.04.", "r²SCAN": 0.65, "HSE06": 0.68, "DD-PBE0": 0.71, "HISS": 0.74, "HSE06, relaxed": 0.68}, {"member": "In:Ga:Zn = 0:2:1, cooled at 10 K/ps", "note": "Over 28 of 32 sites, with a standard error of about 0.07.", "r²SCAN": 0.67, "HSE06": 0.7, "DD-PBE0": 0.73, "HISS": 0.78, "HSE06, relaxed": 0.7}, {"member": "In:Ga:Zn = 0:1:1, cooled at 10 K/ps", "note": "Over 29 of 32 sites, with a standard error of about 0.05.", "r²SCAN": 0.65, "HSE06": 0.69, "DD-PBE0": 0.72, "HISS": 0.78, "HSE06, relaxed": 0.69}, {"member": "In:Ga:Zn = 0:1:2, cooled at 30 K/ps", "note": "Over 26 of 28 sites, with a standard error of about 0.04.", "r²SCAN": 0.58, "HSE06": 0.61, "DD-PBE0": 0.63, "HISS": 0.68, "HSE06, relaxed": 0.61}, {"member": "In:Ga:Zn = 0:1:5, cooled at 30 K/ps", "note": "Over 25 of 28 sites, with a standard error of about 0.05.", "r²SCAN": 0.69, "HSE06": 0.72, "DD-PBE0": 0.74, "HISS": 0.79, "HSE06, relaxed": 0.72}], "agreement": {"margin": 0.1, "all methods": {"on_each_member's_sign": {"agree": 6, "disagree": 0}, "on_each_pair's_order": {"agree": 1, "disagree": 0, "too_close_to_tell": 14}}, "HSE06 against r²SCAN": {"on_each_member's_sign": {"agree": 6, "disagree": 0}, "on_each_pair's_order": {"agree": 1, "disagree": 0, "too_close_to_tell": 14}, "mean_difference": 0.0283, "mean_absolute_difference_as_percent_of_the_mean_size": 4.4, "mean_absolute_difference_in_changes_between_members_as_percent_of_their_mean_size": null}, "DD-PBE0 against r²SCAN": {"on_each_member's_sign": {"agree": 6, "disagree": 0}, "on_each_pair's_order": {"agree": 1, "disagree": 0, "too_close_to_tell": 14}, "mean_difference": 0.0517, "mean_absolute_difference_as_percent_of_the_mean_size": 7.9, "mean_absolute_difference_in_changes_between_members_as_percent_of_their_mean_size": null}, "HISS against r²SCAN": {"on_each_member's_sign": {"agree": 6, "disagree": 0}, "on_each_pair's_order": {"agree": 1, "disagree": 0, "too_close_to_tell": 14}, "mean_difference": 0.0967, "mean_absolute_difference_as_percent_of_the_mean_size": 14.9, "mean_absolute_difference_in_changes_between_members_as_percent_of_their_mean_size": null}, "HSE06, relaxed against r²SCAN": {"on_each_member's_sign": {"agree": 6, "disagree": 0}, "on_each_pair's_order": {"agree": 1, "disagree": 0, "too_close_to_tell": 14}, "mean_difference": 0.0283, "mean_absolute_difference_as_percent_of_the_mean_size": 4.4, "mean_absolute_difference_in_changes_between_members_as_percent_of_their_mean_size": null}}}, {"quantity": "the mean over sites of log10 of the rate per second of the lowest hop found at charge +1 (the proton moves to another O), at 400 °C", "methods_and_checks": ["Plane-wave PAW DFT, in periodic amorphous cells of about 72 metal atoms that a learned potential quenched and r²SCAN relaxed. r²SCAN found the structures, and the hybrids are single points there. DD-PBE0 has 1/ε∞ of exact exchange, and HISS is a double range-separated hybrid. \"HSE06, relaxed\" is no single point, but has each structure converged again in HSE06. At each charge DFT relaxed starting structures about the site, and for a full shell that stayed there a learned potential proposed more. The lowest form at the site was taken, which needn't be the lowest in the cell. Where hops were searched, it then settled, step by step, into any lower minimum that it reaches with its electrons kept, either over less than 0.2 eV or, if that minimum is no hop away, by a way no higher than its lowest hop. Values are for the settled form unless they say otherwise. H was searched throughout one sphere, of radius 3.5 Å about an O, so its forms lie at different places. At +1 it's a hydroxyl. At −1 it was searched as H⁻ on metal, and separately as a hydroxyl beside two electrons that metals trap within 4.2 Å of the H, and a level takes the lower of those in each method unless it says otherwise. That second search mostly began by drawing two metals together as the O between them made way. It had no learned potential, hops or settling, so how fast its form arises is unknown, and charge 0 wasn't started from it. A hop moves an O or H by over 1.5 Å to another site, or changes what an H is bonded to. It keeps any trapped electrons at every minimum and saddle on its way, and in r²SCAN has a barrier back of at least 0.15 eV. Its barrier is r²SCAN's highest saddle over the start, with no zero-point energy or correction for images. Where it has several, those within 0.1 eV of that one were tested too, and some lower ones, as where its prefactor is large. Its rate adds the waiting time over any of them that lengthens the wait by a quarter or more in some method. An untested one may still be the slowest. A rate is along that one way, and counts no time in any minimum but the start. A hop's end may fall further. A single hop may be undone, so these aren't the activation energies of diffusion. A hop is a site's lowest of its sort in r²SCAN, even where the defect would sooner ionise. A site has no value where none of that sort was converged, and may have none where its search suggests a lower one, so those that have one needn't be typical. Nor has it one in a method in which the hop is shallow, with a filled level at its start or a counted saddle over the conduction edge or within 0.3 eV of it. Rates are from harmonic transition-state theory with quantum modes and no thermal expansion, times Skodje and Truhlar's tunnelling factor for a parabolic barrier. A prefactor is one saddle's rate divided by exp(−barrier/kT), so it includes the zero-point energy, which the barrier leaves out. Every method's rate has r²SCAN's prefactor, in which any other mode within 15 cm⁻¹ of zero counts as 15. Two sites of a cell that give the same values, as where they lead to one form, count once. The methods share their sites, so they can agree on a difference that is only the sites' scatter, and the margin is only about one standard error of a difference. Against the RPA at the same structures, 36 barriers of defects with H were on average 12% lower in r²SCAN, and 7 to 8% in HSE06 and DD-PBE0, while HISS's scattered by 12%. For 24 of bare vacancies, the root mean square difference was 5% in HSE06 and DD-PBE0, 10% in r²SCAN and 14% in HISS. Converged again in cells eight times as large, in r²SCAN at the lower cutoff, 61 barriers moved by 0.10 eV (root mean square; 12% of their mean), and most where the defect rearranges the film widely. Nine more had saddles whose filled level lay over r²SCAN's conduction edge or within 0.3 eV of it, and at least four of those ionised. Even with their electrons kept at the defect, the nine fell by 25% on average (17% in HSE06 at those structures), and two by over 75%. We found no measurement of single hops in a film, or of H⁻'s, so only H⁺'s long-range diffusion was tested. For H⁺ in crystalline In₂O₃, HSE06's diffusivity at 450 °C was 6 times the measured one, within our bar of 30 times, but its activation energy was 44% (0.21 eV) too high, which misses our bar of 25%. In amorphous InGaZnO₄, HSE06's diffusivity (a geometric mean of eight cells) was off from four measured ones by a factor of 12 (from the logarithms' root mean square), within the bar of 30, being about 12 times too low at 100 °C and 19 times too high at 400. Its activation energy was 54% (0.44 eV) over the slope through those four, which misses the bar of 25%, and the other methods' were 46 to 68% over. The search was widened after the first comparison, in which HSE06 had a factor of 14 and 61%. The four are from one study, by way of a later paper's figure, of films rich in H whose ratio we took to be 1:1:1, and don't lie on one line: deuterium's slope up to 200 °C is 0.89 eV, and H's from 300 °C is 1.29. In crystalline ZnO, where we set no bar as measured slopes disagree, HSE06's diffusivity at 300 °C was about 85 times two measured ones, which traps may lower. Models of films' anneals and transistors' drift that were built on like calculations have missed their tests against measurements."], "members": [{"member": "In:Ga:Zn = 0:1:0, cooled at 10 K/ps", "note": "Over 28 of 32 sites, with a standard error of about 0.34.", "r²SCAN": 8.5, "HSE06": 8.4, "DD-PBE0": 8.3, "HISS": 8.1, "HSE06, relaxed": 8.4}, {"member": "In:Ga:Zn = 0:5:1, cooled at 10 K/ps", "note": "Over 26 of 32 sites, with a standard error of about 0.26.", "r²SCAN": 8.5, "HSE06": 8.3, "DD-PBE0": 8.2, "HISS": 7.9, "HSE06, relaxed": 8.3}, {"member": "In:Ga:Zn = 0:2:1, cooled at 10 K/ps", "note": "Over 27 of 32 sites, with a standard error of about 0.38.", "r²SCAN": 8.8, "HSE06": 8.6, "DD-PBE0": 8.4, "HISS": 8.1, "HSE06, relaxed": 8.6}, {"member": "In:Ga:Zn = 0:1:1, cooled at 10 K/ps", "note": "Over 28 of 32 sites, with a standard error of about 0.38.", "r²SCAN": 8.4, "HSE06": 8.1, "DD-PBE0": 7.9, "HISS": 7.5, "HSE06, relaxed": 8.1}, {"member": "In:Ga:Zn = 0:1:2, cooled at 30 K/ps", "note": "Over 25 of 28 sites, with a standard error of about 0.32.", "r²SCAN": 9.4, "HSE06": 9.2, "DD-PBE0": 9.0, "HISS": 8.7, "HSE06, relaxed": 9.2}, {"member": "In:Ga:Zn = 0:1:5, cooled at 30 K/ps", "note": "Over 25 of 28 sites, with a standard error of about 0.34.", "r²SCAN": 8.2, "HSE06": 8.0, "DD-PBE0": 7.9, "HISS": 7.5, "HSE06, relaxed": 8.0}], "agreement": {"margin": 0.53, "all methods": {"on_each_member's_sign": {"agree": 6, "disagree": 0}, "on_each_pair's_order": {"agree": 5, "disagree": 0, "too_close_to_tell": 10}}, "HSE06 against r²SCAN": {"on_each_member's_sign": {"agree": 6, "disagree": 0}, "on_each_pair's_order": {"agree": 6, "disagree": 0, "too_close_to_tell": 9}, "mean_difference": -0.2, "mean_absolute_difference_as_percent_of_the_mean_size": 2.3, "mean_absolute_difference_in_changes_between_members_as_percent_of_their_mean_size": null}, "DD-PBE0 against r²SCAN": {"on_each_member's_sign": {"agree": 6, "disagree": 0}, "on_each_pair's_order": {"agree": 5, "disagree": 0, "too_close_to_tell": 10}, "mean_difference": -0.35, "mean_absolute_difference_as_percent_of_the_mean_size": 4.1, "mean_absolute_difference_in_changes_between_members_as_percent_of_their_mean_size": null}, "HISS against r²SCAN": {"on_each_member's_sign": {"agree": 6, "disagree": 0}, "on_each_pair's_order": {"agree": 6, "disagree": 0, "too_close_to_tell": 9}, "mean_difference": -0.667, "mean_absolute_difference_as_percent_of_the_mean_size": 7.7, "mean_absolute_difference_in_changes_between_members_as_percent_of_their_mean_size": null}, "HSE06, relaxed against r²SCAN": {"on_each_member's_sign": {"agree": 6, "disagree": 0}, "on_each_pair's_order": {"agree": 6, "disagree": 0, "too_close_to_tell": 9}, "mean_difference": -0.2, "mean_absolute_difference_as_percent_of_the_mean_size": 2.3, "mean_absolute_difference_in_changes_between_members_as_percent_of_their_mean_size": null}}}, {"quantity": "the mean over sites of the barrier of the lowest hop found at charge −1 (H moves among the metals), in eV", "methods_and_checks": ["Plane-wave PAW DFT, in periodic amorphous cells of about 72 metal atoms that a learned potential quenched and r²SCAN relaxed. r²SCAN found the structures, and the hybrids are single points there. DD-PBE0 has 1/ε∞ of exact exchange, and HISS is a double range-separated hybrid. \"HSE06, relaxed\" is no single point, but has each structure converged again in HSE06. At each charge DFT relaxed starting structures about the site, and for a full shell that stayed there a learned potential proposed more. The lowest form at the site was taken, which needn't be the lowest in the cell. Where hops were searched, it then settled, step by step, into any lower minimum that it reaches with its electrons kept, either over less than 0.2 eV or, if that minimum is no hop away, by a way no higher than its lowest hop. Values are for the settled form unless they say otherwise. H was searched throughout one sphere, of radius 3.5 Å about an O, so its forms lie at different places. At +1 it's a hydroxyl. At −1 it was searched as H⁻ on metal, and separately as a hydroxyl beside two electrons that metals trap within 4.2 Å of the H, and a level takes the lower of those in each method unless it says otherwise. That second search mostly began by drawing two metals together as the O between them made way. It had no learned potential, hops or settling, so how fast its form arises is unknown, and charge 0 wasn't started from it. A hop moves an O or H by over 1.5 Å to another site, or changes what an H is bonded to. It keeps any trapped electrons at every minimum and saddle on its way, and in r²SCAN has a barrier back of at least 0.15 eV. Its barrier is r²SCAN's highest saddle over the start, with no zero-point energy or correction for images. Where it has several, those within 0.1 eV of that one were tested too, and some lower ones, as where its prefactor is large. Its rate adds the waiting time over any of them that lengthens the wait by a quarter or more in some method. An untested one may still be the slowest. A rate is along that one way, and counts no time in any minimum but the start. A hop's end may fall further. A single hop may be undone, so these aren't the activation energies of diffusion. A hop is a site's lowest of its sort in r²SCAN, even where the defect would sooner ionise. A site has no value where none of that sort was converged, and may have none where its search suggests a lower one, so those that have one needn't be typical. Nor has it one in a method in which the hop is shallow, with a filled level at its start or a counted saddle over the conduction edge or within 0.3 eV of it. Two sites of a cell that give the same values, as where they lead to one form, count once. The methods share their sites, so they can agree on a difference that is only the sites' scatter, and the margin is only about one standard error of a difference. Against the RPA at the same structures, 36 barriers of defects with H were on average 12% lower in r²SCAN, and 7 to 8% in HSE06 and DD-PBE0, while HISS's scattered by 12%. For 24 of bare vacancies, the root mean square difference was 5% in HSE06 and DD-PBE0, 10% in r²SCAN and 14% in HISS. Converged again in cells eight times as large, in r²SCAN at the lower cutoff, 61 barriers moved by 0.10 eV (root mean square; 12% of their mean), and most where the defect rearranges the film widely. Nine more had saddles whose filled level lay over r²SCAN's conduction edge or within 0.3 eV of it, and at least four of those ionised. Even with their electrons kept at the defect, the nine fell by 25% on average (17% in HSE06 at those structures), and two by over 75%. We found no measurement of single hops in a film, or of H⁻'s, so only H⁺'s long-range diffusion was tested. For H⁺ in crystalline In₂O₃, HSE06's diffusivity at 450 °C was 6 times the measured one, within our bar of 30 times, but its activation energy was 44% (0.21 eV) too high, which misses our bar of 25%. In amorphous InGaZnO₄, HSE06's diffusivity (a geometric mean of eight cells) was off from four measured ones by a factor of 12 (from the logarithms' root mean square), within the bar of 30, being about 12 times too low at 100 °C and 19 times too high at 400. Its activation energy was 54% (0.44 eV) over the slope through those four, which misses the bar of 25%, and the other methods' were 46 to 68% over. The search was widened after the first comparison, in which HSE06 had a factor of 14 and 61%. The four are from one study, by way of a later paper's figure, of films rich in H whose ratio we took to be 1:1:1, and don't lie on one line: deuterium's slope up to 200 °C is 0.89 eV, and H's from 300 °C is 1.29. In crystalline ZnO, where we set no bar as measured slopes disagree, HSE06's diffusivity at 300 °C was about 85 times two measured ones, which traps may lower. Models of films' anneals and transistors' drift that were built on like calculations have missed their tests against measurements."], "members": [{"member": "In:Ga:Zn = 0:1:0, cooled at 10 K/ps", "note": "Over 30 of 32 sites, with a standard error of about 0.09. In r²SCAN the defect would probably ionise first at 2 of them.", "r²SCAN": 0.89, "HSE06": 0.9, "DD-PBE0": 0.92, "HISS": 0.96, "HSE06, relaxed": 0.9}, {"member": "In:Ga:Zn = 0:5:1, cooled at 10 K/ps", "note": "Over 30 of 32 sites, with a standard error of about 0.06.", "r²SCAN": 0.8, "HSE06": 0.81, "DD-PBE0": 0.81, "HISS": 0.84, "HSE06, relaxed": 0.81}, {"member": "In:Ga:Zn = 0:2:1, cooled at 10 K/ps", "note": "Over 29 of 32 sites, with a standard error of about 0.05.", "r²SCAN": 0.82, "HSE06": 0.83, "DD-PBE0": 0.84, "HISS": 0.87, "HSE06, relaxed": 0.83}, {"member": "In:Ga:Zn = 0:1:1, cooled at 10 K/ps", "note": "Over 31 of 32 sites, with a standard error of about 0.08. In r²SCAN the defect would probably ionise first at 1 of them.", "r²SCAN": 0.79, "HSE06": 0.81, "DD-PBE0": 0.82, "HISS": 0.86, "HSE06, relaxed": 0.81}, {"member": "In:Ga:Zn = 0:1:2, cooled at 30 K/ps", "note": "Over 26 of 28 sites, with a standard error of about 0.06. In r²SCAN the defect would probably ionise first at 1 of them.", "r²SCAN": 0.76, "HSE06": 0.77, "DD-PBE0": 0.78, "HISS": 0.8, "HSE06, relaxed": 0.78}, {"member": "In:Ga:Zn = 0:1:5, cooled at 30 K/ps", "note": "Over 26 of 28 sites, with a standard error of about 0.07.", "r²SCAN": 0.78, "HSE06": 0.82, "DD-PBE0": 0.83, "HISS": 0.89, "HSE06, relaxed": 0.82}], "agreement": {"margin": 0.12, "all methods": {"on_each_member's_sign": {"agree": 6, "disagree": 0}, "on_each_pair's_order": {"agree": 0, "disagree": 0, "too_close_to_tell": 15}}, "HSE06 against r²SCAN": {"on_each_member's_sign": {"agree": 6, "disagree": 0}, "on_each_pair's_order": {"agree": 1, "disagree": 0, "too_close_to_tell": 14}, "mean_difference": 0.0167, "mean_absolute_difference_as_percent_of_the_mean_size": 2.1, "mean_absolute_difference_in_changes_between_members_as_percent_of_their_mean_size": null}, "DD-PBE0 against r²SCAN": {"on_each_member's_sign": {"agree": 6, "disagree": 0}, "on_each_pair's_order": {"agree": 1, "disagree": 0, "too_close_to_tell": 14}, "mean_difference": 0.0267, "mean_absolute_difference_as_percent_of_the_mean_size": 3.3, "mean_absolute_difference_in_changes_between_members_as_percent_of_their_mean_size": null}, "HISS against r²SCAN": {"on_each_member's_sign": {"agree": 6, "disagree": 0}, "on_each_pair's_order": {"agree": 1, "disagree": 0, "too_close_to_tell": 14}, "mean_difference": 0.0633, "mean_absolute_difference_as_percent_of_the_mean_size": 7.9, "mean_absolute_difference_in_changes_between_members_as_percent_of_their_mean_size": null}, "HSE06, relaxed against r²SCAN": {"on_each_member's_sign": {"agree": 6, "disagree": 0}, "on_each_pair's_order": {"agree": 0, "disagree": 0, "too_close_to_tell": 15}, "mean_difference": 0.0183, "mean_absolute_difference_as_percent_of_the_mean_size": 2.3, "mean_absolute_difference_in_changes_between_members_as_percent_of_their_mean_size": null}}}, {"quantity": "the mean over sites of log10 of the rate per second of the lowest hop found at charge −1 (H moves among the metals), at 400 °C", "methods_and_checks": ["Plane-wave PAW DFT, in periodic amorphous cells of about 72 metal atoms that a learned potential quenched and r²SCAN relaxed. r²SCAN found the structures, and the hybrids are single points there. DD-PBE0 has 1/ε∞ of exact exchange, and HISS is a double range-separated hybrid. \"HSE06, relaxed\" is no single point, but has each structure converged again in HSE06. At each charge DFT relaxed starting structures about the site, and for a full shell that stayed there a learned potential proposed more. The lowest form at the site was taken, which needn't be the lowest in the cell. Where hops were searched, it then settled, step by step, into any lower minimum that it reaches with its electrons kept, either over less than 0.2 eV or, if that minimum is no hop away, by a way no higher than its lowest hop. Values are for the settled form unless they say otherwise. H was searched throughout one sphere, of radius 3.5 Å about an O, so its forms lie at different places. At +1 it's a hydroxyl. At −1 it was searched as H⁻ on metal, and separately as a hydroxyl beside two electrons that metals trap within 4.2 Å of the H, and a level takes the lower of those in each method unless it says otherwise. That second search mostly began by drawing two metals together as the O between them made way. It had no learned potential, hops or settling, so how fast its form arises is unknown, and charge 0 wasn't started from it. A hop moves an O or H by over 1.5 Å to another site, or changes what an H is bonded to. It keeps any trapped electrons at every minimum and saddle on its way, and in r²SCAN has a barrier back of at least 0.15 eV. Its barrier is r²SCAN's highest saddle over the start, with no zero-point energy or correction for images. Where it has several, those within 0.1 eV of that one were tested too, and some lower ones, as where its prefactor is large. Its rate adds the waiting time over any of them that lengthens the wait by a quarter or more in some method. An untested one may still be the slowest. A rate is along that one way, and counts no time in any minimum but the start. A hop's end may fall further. A single hop may be undone, so these aren't the activation energies of diffusion. A hop is a site's lowest of its sort in r²SCAN, even where the defect would sooner ionise. A site has no value where none of that sort was converged, and may have none where its search suggests a lower one, so those that have one needn't be typical. Nor has it one in a method in which the hop is shallow, with a filled level at its start or a counted saddle over the conduction edge or within 0.3 eV of it. Rates are from harmonic transition-state theory with quantum modes and no thermal expansion, times Skodje and Truhlar's tunnelling factor for a parabolic barrier. A prefactor is one saddle's rate divided by exp(−barrier/kT), so it includes the zero-point energy, which the barrier leaves out. Every method's rate has r²SCAN's prefactor, in which any other mode within 15 cm⁻¹ of zero counts as 15. Two sites of a cell that give the same values, as where they lead to one form, count once. The methods share their sites, so they can agree on a difference that is only the sites' scatter, and the margin is only about one standard error of a difference. Against the RPA at the same structures, 36 barriers of defects with H were on average 12% lower in r²SCAN, and 7 to 8% in HSE06 and DD-PBE0, while HISS's scattered by 12%. For 24 of bare vacancies, the root mean square difference was 5% in HSE06 and DD-PBE0, 10% in r²SCAN and 14% in HISS. Converged again in cells eight times as large, in r²SCAN at the lower cutoff, 61 barriers moved by 0.10 eV (root mean square; 12% of their mean), and most where the defect rearranges the film widely. Nine more had saddles whose filled level lay over r²SCAN's conduction edge or within 0.3 eV of it, and at least four of those ionised. Even with their electrons kept at the defect, the nine fell by 25% on average (17% in HSE06 at those structures), and two by over 75%. We found no measurement of single hops in a film, or of H⁻'s, so only H⁺'s long-range diffusion was tested. For H⁺ in crystalline In₂O₃, HSE06's diffusivity at 450 °C was 6 times the measured one, within our bar of 30 times, but its activation energy was 44% (0.21 eV) too high, which misses our bar of 25%. In amorphous InGaZnO₄, HSE06's diffusivity (a geometric mean of eight cells) was off from four measured ones by a factor of 12 (from the logarithms' root mean square), within the bar of 30, being about 12 times too low at 100 °C and 19 times too high at 400. Its activation energy was 54% (0.44 eV) over the slope through those four, which misses the bar of 25%, and the other methods' were 46 to 68% over. The search was widened after the first comparison, in which HSE06 had a factor of 14 and 61%. The four are from one study, by way of a later paper's figure, of films rich in H whose ratio we took to be 1:1:1, and don't lie on one line: deuterium's slope up to 200 °C is 0.89 eV, and H's from 300 °C is 1.29. In crystalline ZnO, where we set no bar as measured slopes disagree, HSE06's diffusivity at 300 °C was about 85 times two measured ones, which traps may lower. Models of films' anneals and transistors' drift that were built on like calculations have missed their tests against measurements."], "members": [{"member": "In:Ga:Zn = 0:1:0, cooled at 10 K/ps", "note": "Over 30 of 32 sites, with a standard error of about 0.63. In r²SCAN the defect would probably ionise first at 2 of them.", "r²SCAN": 6.6, "HSE06": 6.5, "DD-PBE0": 6.3, "HISS": 6.0, "HSE06, relaxed": 6.5}, {"member": "In:Ga:Zn = 0:5:1, cooled at 10 K/ps", "note": "Over 30 of 32 sites, with a standard error of about 0.43.", "r²SCAN": 7.1, "HSE06": 7.1, "DD-PBE0": 7.0, "HISS": 6.8, "HSE06, relaxed": 7.0}, {"member": "In:Ga:Zn = 0:2:1, cooled at 10 K/ps", "note": "Over 29 of 32 sites, with a standard error of about 0.39.", "r²SCAN": 6.9, "HSE06": 6.8, "DD-PBE0": 6.7, "HISS": 6.5, "HSE06, relaxed": 6.8}, {"member": "In:Ga:Zn = 0:1:1, cooled at 10 K/ps", "note": "Over 31 of 32 sites, with a standard error of about 0.55. In r²SCAN the defect would probably ionise first at 1 of them.", "r²SCAN": 7.3, "HSE06": 7.1, "DD-PBE0": 7.0, "HISS": 6.7, "HSE06, relaxed": 7.1}, {"member": "In:Ga:Zn = 0:1:2, cooled at 30 K/ps", "note": "Over 26 of 28 sites, with a standard error of about 0.39. In r²SCAN the defect would probably ionise first at 1 of them.", "r²SCAN": 7.5, "HSE06": 7.4, "DD-PBE0": 7.3, "HISS": 7.2, "HSE06, relaxed": 7.3}, {"member": "In:Ga:Zn = 0:1:5, cooled at 30 K/ps", "note": "Over 26 of 28 sites, with a standard error of about 0.44.", "r²SCAN": 7.4, "HSE06": 7.1, "DD-PBE0": 7.0, "HISS": 6.6, "HSE06, relaxed": 7.1}], "agreement": {"margin": 0.89, "all methods": {"on_each_member's_sign": {"agree": 6, "disagree": 0}, "on_each_pair's_order": {"agree": 0, "disagree": 0, "too_close_to_tell": 15}}, "HSE06 against r²SCAN": {"on_each_member's_sign": {"agree": 6, "disagree": 0}, "on_each_pair's_order": {"agree": 1, "disagree": 0, "too_close_to_tell": 14}, "mean_difference": -0.133, "mean_absolute_difference_as_percent_of_the_mean_size": 1.9, "mean_absolute_difference_in_changes_between_members_as_percent_of_their_mean_size": null}, "DD-PBE0 against r²SCAN": {"on_each_member's_sign": {"agree": 6, "disagree": 0}, "on_each_pair's_order": {"agree": 1, "disagree": 0, "too_close_to_tell": 14}, "mean_difference": -0.25, "mean_absolute_difference_as_percent_of_the_mean_size": 3.5, "mean_absolute_difference_in_changes_between_members_as_percent_of_their_mean_size": null}, "HISS against r²SCAN": {"on_each_member's_sign": {"agree": 6, "disagree": 0}, "on_each_pair's_order": {"agree": 1, "disagree": 0, "too_close_to_tell": 14}, "mean_difference": -0.5, "mean_absolute_difference_as_percent_of_the_mean_size": 7.0, "mean_absolute_difference_in_changes_between_members_as_percent_of_their_mean_size": null}, "HSE06, relaxed against r²SCAN": {"on_each_member's_sign": {"agree": 6, "disagree": 0}, "on_each_pair's_order": {"agree": 0, "disagree": 0, "too_close_to_tell": 15}, "mean_difference": -0.167, "mean_absolute_difference_as_percent_of_the_mean_size": 2.3, "mean_absolute_difference_in_changes_between_members_as_percent_of_their_mean_size": null}}}, {"quantity": "the mean over sites of the barrier of the lowest hop found at charge −1 (from H on metal to a hydroxyl), in eV", "methods_and_checks": ["Plane-wave PAW DFT, in periodic amorphous cells of about 72 metal atoms that a learned potential quenched and r²SCAN relaxed. r²SCAN found the structures, and the hybrids are single points there. DD-PBE0 has 1/ε∞ of exact exchange, and HISS is a double range-separated hybrid. \"HSE06, relaxed\" is no single point, but has each structure converged again in HSE06. At each charge DFT relaxed starting structures about the site, and for a full shell that stayed there a learned potential proposed more. The lowest form at the site was taken, which needn't be the lowest in the cell. Where hops were searched, it then settled, step by step, into any lower minimum that it reaches with its electrons kept, either over less than 0.2 eV or, if that minimum is no hop away, by a way no higher than its lowest hop. Values are for the settled form unless they say otherwise. H was searched throughout one sphere, of radius 3.5 Å about an O, so its forms lie at different places. At +1 it's a hydroxyl. At −1 it was searched as H⁻ on metal, and separately as a hydroxyl beside two electrons that metals trap within 4.2 Å of the H, and a level takes the lower of those in each method unless it says otherwise. That second search mostly began by drawing two metals together as the O between them made way. It had no learned potential, hops or settling, so how fast its form arises is unknown, and charge 0 wasn't started from it. A hop moves an O or H by over 1.5 Å to another site, or changes what an H is bonded to. It keeps any trapped electrons at every minimum and saddle on its way, and in r²SCAN has a barrier back of at least 0.15 eV. Its barrier is r²SCAN's highest saddle over the start, with no zero-point energy or correction for images. Where it has several, those within 0.1 eV of that one were tested too, and some lower ones, as where its prefactor is large. Its rate adds the waiting time over any of them that lengthens the wait by a quarter or more in some method. An untested one may still be the slowest. A rate is along that one way, and counts no time in any minimum but the start. A hop's end may fall further. A single hop may be undone, so these aren't the activation energies of diffusion. A hop is a site's lowest of its sort in r²SCAN, even where the defect would sooner ionise. A site has no value where none of that sort was converged, and may have none where its search suggests a lower one, so those that have one needn't be typical. Nor has it one in a method in which the hop is shallow, with a filled level at its start or a counted saddle over the conduction edge or within 0.3 eV of it. Two sites of a cell that give the same values, as where they lead to one form, count once. The methods share their sites, so they can agree on a difference that is only the sites' scatter, and the margin is only about one standard error of a difference. Against the RPA at the same structures, 36 barriers of defects with H were on average 12% lower in r²SCAN, and 7 to 8% in HSE06 and DD-PBE0, while HISS's scattered by 12%. For 24 of bare vacancies, the root mean square difference was 5% in HSE06 and DD-PBE0, 10% in r²SCAN and 14% in HISS. Converged again in cells eight times as large, in r²SCAN at the lower cutoff, 61 barriers moved by 0.10 eV (root mean square; 12% of their mean), and most where the defect rearranges the film widely. Nine more had saddles whose filled level lay over r²SCAN's conduction edge or within 0.3 eV of it, and at least four of those ionised. Even with their electrons kept at the defect, the nine fell by 25% on average (17% in HSE06 at those structures), and two by over 75%. We found no measurement of single hops in a film, or of H⁻'s, so only H⁺'s long-range diffusion was tested. For H⁺ in crystalline In₂O₃, HSE06's diffusivity at 450 °C was 6 times the measured one, within our bar of 30 times, but its activation energy was 44% (0.21 eV) too high, which misses our bar of 25%. In amorphous InGaZnO₄, HSE06's diffusivity (a geometric mean of eight cells) was off from four measured ones by a factor of 12 (from the logarithms' root mean square), within the bar of 30, being about 12 times too low at 100 °C and 19 times too high at 400. Its activation energy was 54% (0.44 eV) over the slope through those four, which misses the bar of 25%, and the other methods' were 46 to 68% over. The search was widened after the first comparison, in which HSE06 had a factor of 14 and 61%. The four are from one study, by way of a later paper's figure, of films rich in H whose ratio we took to be 1:1:1, and don't lie on one line: deuterium's slope up to 200 °C is 0.89 eV, and H's from 300 °C is 1.29. In crystalline ZnO, where we set no bar as measured slopes disagree, HSE06's diffusivity at 300 °C was about 85 times two measured ones, which traps may lower. Models of films' anneals and transistors' drift that were built on like calculations have missed their tests against measurements."], "members": [{"member": "In:Ga:Zn = 0:1:0, cooled at 10 K/ps", "note": "Over 23 of 32 sites, with a standard error of about 0.09.", "r²SCAN": 1.33, "HSE06": 1.39, "DD-PBE0": 1.46, "HISS": 1.59, "HSE06, relaxed": 1.39}, {"member": "In:Ga:Zn = 0:5:1, cooled at 10 K/ps", "note": "Over 20 of 32 sites, with a standard error of about 0.08.", "r²SCAN": 1.26, "HSE06": 1.31, "DD-PBE0": 1.38, "HISS": 1.5, "HSE06, relaxed": 1.31}, {"member": "In:Ga:Zn = 0:2:1, cooled at 10 K/ps", "note": "Over 19 of 32 sites, with a standard error of about 0.10.", "r²SCAN": 1.51, "HSE06": 1.58, "DD-PBE0": 1.66, "HISS": 1.79, "HSE06, relaxed": 1.58}, {"member": "In:Ga:Zn = 0:1:1, cooled at 10 K/ps", "note": "Over 17 of 32 sites, with a standard error of about 0.09. In r²SCAN the defect would probably ionise first at 1 of them, and the hop is shallow at 7 of them, where a larger cell would probably lower its barrier.", "HSE06": 1.42, "DD-PBE0": 1.51, "HISS": 1.67, "HSE06, relaxed": 1.42}, {"member": "In:Ga:Zn = 0:1:2, cooled at 30 K/ps", "note": "Over 23 of 28 sites, with a standard error of about 0.08. In r²SCAN the defect would probably ionise first at 1 of them, and the hop is shallow at 6 of them, where a larger cell would probably lower its barrier.", "HSE06": 1.32, "DD-PBE0": 1.39, "HISS": 1.53, "HSE06, relaxed": 1.32}, {"member": "In:Ga:Zn = 0:1:5, cooled at 30 K/ps", "note": "Over 16 of 28 sites, with a standard error of about 0.06. In r²SCAN the hop is shallow at 9 of them, where a larger cell would probably lower its barrier.", "HSE06": 1.06, "DD-PBE0": 1.12, "HISS": 1.27, "HSE06, relaxed": 1.06}], "agreement": {"margin": 0.15, "all methods": {"on_each_member's_sign": {"agree": 6, "disagree": 0}, "on_each_pair's_order": {"agree": 8, "disagree": 0, "too_close_to_tell": 7}}, "DD-PBE0 against HSE06": {"on_each_member's_sign": {"agree": 6, "disagree": 0}, "on_each_pair's_order": {"agree": 8, "disagree": 0, "too_close_to_tell": 7}, "mean_difference": 0.0733, "mean_absolute_difference_as_percent_of_the_mean_size": 5.4, "mean_absolute_difference_in_changes_between_members_as_percent_of_their_mean_size": 6.0}, "HISS against HSE06": {"on_each_member's_sign": {"agree": 6, "disagree": 0}, "on_each_pair's_order": {"agree": 8, "disagree": 0, "too_close_to_tell": 7}, "mean_difference": 0.212, "mean_absolute_difference_as_percent_of_the_mean_size": 15.7, "mean_absolute_difference_in_changes_between_members_as_percent_of_their_mean_size": 11.0}, "HSE06, relaxed against HSE06": {"on_each_member's_sign": {"agree": 6, "disagree": 0}, "on_each_pair's_order": {"agree": 9, "disagree": 0, "too_close_to_tell": 6}, "mean_difference": 0.0, "mean_absolute_difference_as_percent_of_the_mean_size": 0.0, "mean_absolute_difference_in_changes_between_members_as_percent_of_their_mean_size": 0.0}, "r²SCAN against HSE06": {"on_each_member's_sign": {"agree": 3, "disagree": 0}, "on_each_pair's_order": {"agree": 2, "disagree": 0, "too_close_to_tell": 1}, "mean_difference": -0.06, "mean_absolute_difference_as_percent_of_the_mean_size": 4.2, "mean_absolute_difference_in_changes_between_members_as_percent_of_their_mean_size": 7.4}}}, {"quantity": "the mean over sites of log10 of the rate per second of the lowest hop found at charge −1 (from H on metal to a hydroxyl), at 400 °C", "methods_and_checks": ["Plane-wave PAW DFT, in periodic amorphous cells of about 72 metal atoms that a learned potential quenched and r²SCAN relaxed. r²SCAN found the structures, and the hybrids are single points there. DD-PBE0 has 1/ε∞ of exact exchange, and HISS is a double range-separated hybrid. \"HSE06, relaxed\" is no single point, but has each structure converged again in HSE06. At each charge DFT relaxed starting structures about the site, and for a full shell that stayed there a learned potential proposed more. The lowest form at the site was taken, which needn't be the lowest in the cell. Where hops were searched, it then settled, step by step, into any lower minimum that it reaches with its electrons kept, either over less than 0.2 eV or, if that minimum is no hop away, by a way no higher than its lowest hop. Values are for the settled form unless they say otherwise. H was searched throughout one sphere, of radius 3.5 Å about an O, so its forms lie at different places. At +1 it's a hydroxyl. At −1 it was searched as H⁻ on metal, and separately as a hydroxyl beside two electrons that metals trap within 4.2 Å of the H, and a level takes the lower of those in each method unless it says otherwise. That second search mostly began by drawing two metals together as the O between them made way. It had no learned potential, hops or settling, so how fast its form arises is unknown, and charge 0 wasn't started from it. A hop moves an O or H by over 1.5 Å to another site, or changes what an H is bonded to. It keeps any trapped electrons at every minimum and saddle on its way, and in r²SCAN has a barrier back of at least 0.15 eV. Its barrier is r²SCAN's highest saddle over the start, with no zero-point energy or correction for images. Where it has several, those within 0.1 eV of that one were tested too, and some lower ones, as where its prefactor is large. Its rate adds the waiting time over any of them that lengthens the wait by a quarter or more in some method. An untested one may still be the slowest. A rate is along that one way, and counts no time in any minimum but the start. A hop's end may fall further. A single hop may be undone, so these aren't the activation energies of diffusion. A hop is a site's lowest of its sort in r²SCAN, even where the defect would sooner ionise. A site has no value where none of that sort was converged, and may have none where its search suggests a lower one, so those that have one needn't be typical. Nor has it one in a method in which the hop is shallow, with a filled level at its start or a counted saddle over the conduction edge or within 0.3 eV of it. Rates are from harmonic transition-state theory with quantum modes and no thermal expansion, times Skodje and Truhlar's tunnelling factor for a parabolic barrier. A prefactor is one saddle's rate divided by exp(−barrier/kT), so it includes the zero-point energy, which the barrier leaves out. Every method's rate has r²SCAN's prefactor, in which any other mode within 15 cm⁻¹ of zero counts as 15. Two sites of a cell that give the same values, as where they lead to one form, count once. The methods share their sites, so they can agree on a difference that is only the sites' scatter, and the margin is only about one standard error of a difference. Against the RPA at the same structures, 36 barriers of defects with H were on average 12% lower in r²SCAN, and 7 to 8% in HSE06 and DD-PBE0, while HISS's scattered by 12%. For 24 of bare vacancies, the root mean square difference was 5% in HSE06 and DD-PBE0, 10% in r²SCAN and 14% in HISS. Converged again in cells eight times as large, in r²SCAN at the lower cutoff, 61 barriers moved by 0.10 eV (root mean square; 12% of their mean), and most where the defect rearranges the film widely. Nine more had saddles whose filled level lay over r²SCAN's conduction edge or within 0.3 eV of it, and at least four of those ionised. Even with their electrons kept at the defect, the nine fell by 25% on average (17% in HSE06 at those structures), and two by over 75%. We found no measurement of single hops in a film, or of H⁻'s, so only H⁺'s long-range diffusion was tested. For H⁺ in crystalline In₂O₃, HSE06's diffusivity at 450 °C was 6 times the measured one, within our bar of 30 times, but its activation energy was 44% (0.21 eV) too high, which misses our bar of 25%. In amorphous InGaZnO₄, HSE06's diffusivity (a geometric mean of eight cells) was off from four measured ones by a factor of 12 (from the logarithms' root mean square), within the bar of 30, being about 12 times too low at 100 °C and 19 times too high at 400. Its activation energy was 54% (0.44 eV) over the slope through those four, which misses the bar of 25%, and the other methods' were 46 to 68% over. The search was widened after the first comparison, in which HSE06 had a factor of 14 and 61%. The four are from one study, by way of a later paper's figure, of films rich in H whose ratio we took to be 1:1:1, and don't lie on one line: deuterium's slope up to 200 °C is 0.89 eV, and H's from 300 °C is 1.29. In crystalline ZnO, where we set no bar as measured slopes disagree, HSE06's diffusivity at 300 °C was about 85 times two measured ones, which traps may lower. Models of films' anneals and transistors' drift that were built on like calculations have missed their tests against measurements."], "members": [{"member": "In:Ga:Zn = 0:1:0, cooled at 10 K/ps", "note": "Over 23 of 32 sites, with a standard error of about 0.60.", "r²SCAN": 4.2, "HSE06": 3.8, "DD-PBE0": 3.3, "HISS": 2.3, "HSE06, relaxed": 3.8}, {"member": "In:Ga:Zn = 0:5:1, cooled at 10 K/ps", "note": "Over 20 of 32 sites, with a standard error of about 0.56.", "r²SCAN": 4.6, "HSE06": 4.2, "DD-PBE0": 3.7, "HISS": 2.8, "HSE06, relaxed": 4.2}, {"member": "In:Ga:Zn = 0:2:1, cooled at 10 K/ps", "note": "Over 19 of 32 sites, with a standard error of about 0.72.", "r²SCAN": 2.6, "HSE06": 2.0, "DD-PBE0": 1.4, "HISS": 0.5, "HSE06, relaxed": 2.0}, {"member": "In:Ga:Zn = 0:1:1, cooled at 10 K/ps", "note": "Over 17 of 32 sites, with a standard error of about 0.55. In r²SCAN the defect would probably ionise first at 1 of them, and the hop is shallow at 7 of them, where a larger cell would probably lower its barrier.", "HSE06": 3.6, "DD-PBE0": 3.0, "HISS": 1.8, "HSE06, relaxed": 3.7}, {"member": "In:Ga:Zn = 0:1:2, cooled at 30 K/ps", "note": "Over 23 of 28 sites, with a standard error of about 0.53. In r²SCAN the defect would probably ionise first at 1 of them, and the hop is shallow at 6 of them, where a larger cell would probably lower its barrier.", "HSE06": 4.0, "DD-PBE0": 3.4, "HISS": 2.4, "HSE06, relaxed": 4.0}, {"member": "In:Ga:Zn = 0:1:5, cooled at 30 K/ps", "note": "Over 16 of 28 sites, with a standard error of about 0.47. In r²SCAN the hop is shallow at 9 of them, where a larger cell would probably lower its barrier.", "HSE06": 5.9, "DD-PBE0": 5.5, "HISS": 4.3, "HSE06, relaxed": 5.9}], "agreement": {"margin": 1.02, "all methods": {"on_each_member's_sign": {"agree": 5, "disagree": 0, "too_close_to_tell": 1}, "on_each_pair's_order": {"agree": 9, "disagree": 0, "too_close_to_tell": 6}}, "DD-PBE0 against HSE06": {"on_each_member's_sign": {"agree": 6, "disagree": 0}, "on_each_pair's_order": {"agree": 9, "disagree": 0, "too_close_to_tell": 6}, "mean_difference": -0.533, "mean_absolute_difference_as_percent_of_the_mean_size": 13.6, "mean_absolute_difference_in_changes_between_members_as_percent_of_their_mean_size": 6.5}, "HISS against HSE06": {"on_each_member's_sign": {"agree": 5, "disagree": 0, "too_close_to_tell": 1}, "on_each_pair's_order": {"agree": 9, "disagree": 0, "too_close_to_tell": 6}, "mean_difference": -1.57, "mean_absolute_difference_as_percent_of_the_mean_size": 40.0, "mean_absolute_difference_in_changes_between_members_as_percent_of_their_mean_size": 11.2}, "HSE06, relaxed against HSE06": {"on_each_member's_sign": {"agree": 6, "disagree": 0}, "on_each_pair's_order": {"agree": 9, "disagree": 0, "too_close_to_tell": 6}, "mean_difference": 0.0167, "mean_absolute_difference_as_percent_of_the_mean_size": 0.4, "mean_absolute_difference_in_changes_between_members_as_percent_of_their_mean_size": 2.3}, "r²SCAN against HSE06": {"on_each_member's_sign": {"agree": 3, "disagree": 0}, "on_each_pair's_order": {"agree": 2, "disagree": 0, "too_close_to_tell": 1}, "mean_difference": 0.467, "mean_absolute_difference_as_percent_of_the_mean_size": 14.0, "mean_absolute_difference_in_changes_between_members_as_percent_of_their_mean_size": 9.1}}}]}